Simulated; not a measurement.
{"material": "Pd in Ti at 600 K", "family": "solutes at the grain boundaries of liners, plugs and other chip metals", "design": {"metal": "Ti", "solute": "Pd", "kelvin": 600}, "subject": "A solute's segregation to high-angle grain boundaries of a metal", "method": "The DFT code: r²SCAN with PAW at 420 eV and Gaussian smearing of 0.2 eV, extrapolated to none, with spin where the host is Co, and a starting spin on solutes that may keep one. One solute lies in a crystal of 96 to 128 atoms, or at one of three high-angle boundaries in a periodic bicrystal of 80 to 112. The learned potential PET-OMat (or PET-MAD, for Ti, and for O and F in Co, Mo and W) picks up to four sites at each, and DFT relaxes them. The boundaries' widths, the harmonic vibrations and the thermal expansion come from such a potential. White and Coghlan's isotherm combines the sites. Each energy is corrected, from DFT's stress, for the strain that the cell would release if the grain could swell or the boundary widen. The boundary's stiffness is the potential's.", "check_against_measurements": {"summary": "No usable free energy of one solute was found measured in any of these metals, so the checks are on others. On fourteen pairs in Cu, Ni, Al, Pt and Nb, the change between two solutes was 0.28 eV off, against 0.46 for predicting no change, and on ten in Fe it was 0.55 against 0.35, mostly since P and S were 1.1 and 0.7 eV too strong, with nearly every large change in the right direction. The measured values were about 0.6 of ours, so the error grows with the strength. Four pairs in hcp metals were checked, which is too few for a verdict. Ca and Y in Mg (−0.37 and −0.25 eV) were near the −0.32 and −0.27 that we derived from single boundaries' profiles (Mouhib 2024, whose own value from the peak is about −0.16, and Robson 2016). Co and Cr in Zr were too strong by 1.2 and 0.5 eV, against tracer diffusion's −0.07 and 0 (Corvalán Moya 2007), and the cause is unchecked. In an as-grown Ru film, which needn't be at equilibrium, one impurity that segregates in our calculation wasn't enriched at the boundaries (Wang and co-workers). Nothing checks the deepest site or the added volume, and the clean boundaries' energies, which the reports print, failed a check against hot metals, by threefold in W and Mo.", "properties": {"free energy of segregation to the boundaries": {"bar": "unchecked", "least_change_taken_as_resolved": "0.7 eV"}}, "failed": {"a clean boundary's energy": "an error in a change of 0.60 in the logarithm, against a bar of 0.30 and 0.50 for predicting no change"}}, "limits": "Three ordered boundaries stand for a polycrystal's. The sites fill independently, so solutes neither attract nor repel one another, beyond their own images 5 to 10 Å away. Whether the solute would dissolve or precipitate isn't tested. A site is set aside if the boundary rebuilds around it and stays so without the solute. In the small cell one grain can slide about 1 Å towards a solute. Such sites are kept, and their number is rough. A solute with no preference comes out near −0.05 eV, since the sites that are counted can make several monolayers. The boundaries in Ti, hcp Co and Au include twins or other boundaries of low energy, since some that are more general rebuild in the potential. r²SCAN in the DFT code gives hcp Co a fault of −75 mJ/m², against a measured 27 (Korner 1983), and magnetises Pd, which is held nonmagnetic here. The causes are unchecked. A solute with spin starts from one state in each cell, and no lower one is sought. In test cells of non-magnetic metals, of which only Cu's had a grain boundary, other starts lowered none by more than 0.13 eV, except Co in Au (0.7 eV). At the twist boundaries of Ti and hcp Co, the k-mesh lacks some of the cell's symmetry along its long axis, which the DFT code may warn of. The effect wasn't measured.", "values": [{"property": "volume that one dissolved atom adds", "value": -4.194, "unit": "Å³"}, {"property": "free energy of segregation to the boundaries", "value": -0.324, "unit": "eV"}, {"property": "segregation energy at the deepest site that was calculated", "value": -0.396, "unit": "eV"}], "free_energy_of_segregation_eV_by_kelvin": {"400": -0.31, "500": -0.316, "600": -0.324, "700": -0.335, "800": -0.348, "900": -0.363}, "report": "Ti is hcp here, with a = 2.935 Å, c = 4.637 Å and a bulk modulus of 118 GPa.\nIn the grain, Pd (in place of one Ti, 12 neighbours at 2.85–2.93 Å and the next at 4.15) changes the volume by -4.19 Å³, or -24% of one Ti atom's. The learned potential PET-MAD relaxed that cell, and r²SCAN relaxed it further.\nThe energy to move one Pd from the grain to each site, without vibrations, so that a negative one attracts it. The learned potential PET-MAD picked and first relaxed these sites, and r²SCAN in the DFT code relaxed them further wherever its forces asked for that. A site's number names a place in that clean boundary, and is the same for every solute in this metal. Its count can take in other sites that are nearly alike.\n  Σ13(31-40) tilt, clean 0.84 J/m² at 0 K:\n    -0.40 eV, counted as 2.0 sites/nm² (in place of one Ti, 0.6 Å from site 7, 10 neighbours at 2.47–3.19 Å and the next at 3.45)\n    -0.36 eV, counted as 2.0 sites/nm² (in place of one Ti, 0.0 Å from site 10, 12 neighbours at 2.62–3.25 Å and the next at 3.99), with an unstable mode in the potential\n    -0.26 eV, counted as 2.0 sites/nm² (in place of one Ti, 0.3 Å from site 3, 3 neighbours at 2.40–2.59 Å and the next at 2.76)\n    +0.03 eV, counted as 2.0 sites/nm² (interstitial, 12 neighbours at 2.54–3.33 Å and the next at 3.74)\n  (10-11) twin, clean 0.12 J/m² at 0 K:\n    -0.27 eV, counted as 6.4 sites/nm² (in place of one Ti, 0.1 Å from site 2, with like sites only 2.94 Å apart, 11 neighbours at 2.64–3.00 Å and the next at 3.99)\n    -0.05 eV, counted as 25.8 sites/nm² (in place of one Ti, 0.0 Å from site 8, with like sites only 2.86 Å apart, 12 neighbours at 2.79–2.97 Å and the next at 4.13)\n    +0.00 eV, counted as 12.9 sites/nm² (in place of one Ti, 0.0 Å from site 8, with like sites only 2.88 Å apart, 12 neighbours at 2.79–2.98 Å and the next at 4.12)\n  Σ7(0001) twist, clean 0.39 J/m² at 0 K:\n    -0.32 eV, counted as 11.5 sites/nm² (in place of one Ti, 0.2 Å from site 3, with like sites only 2.95 Å apart, 12 neighbours at 2.56–3.20 Å and the next at 3.86)\n    -0.23 eV, counted as 11.5 sites/nm² (in place of one Ti, 0.1 Å from site 2, with like sites only 2.93 Å apart, 12 neighbours at 2.53–3.10 Å and the next at 4.01)\n    -0.13 eV, counted as 3.8 sites/nm² (in place of one Ti, 0.8 Å from site 1, with like sites only 2.60 Å apart, 12 neighbours at 2.51–3.34 Å and the next at 3.74)\nTo the three boundaries together, at 600 K and a quarter of a monolayer, the free energy of segregation is -0.32 eV. It would be -0.29 without the vibrations and thermal expansion, which are the learned potential's, on the structures that it relaxed.\nThe isotherm gives every solute a lone atom's energy, even on neighbouring sites. If only every second one could fill where like sites are marked as close, and no site but those listed, the free energy would be -0.29 eV.", "cells": [{"cell": "clean grain", "k_mesh": [5, 5, 4], "energy_eV": -240419.26746947475, "stress_GPa": [[-0.0823, -0.0, 0.0], [-0.0, -0.0823, 0.0], [0.0, 0.0, -0.0944]], "total_site_moment_bohr_magnetons": 0.0, "start_made_by": "the ideal lattice", "start_angstrom": {"symbols": ["Ti", "Ti", "Ti", "Ti", "Ti", "Ti", "Ti", "Ti", "Ti", "Ti", "Ti", "Ti", "Ti", "Ti", "Ti", "Ti", "Ti", "Ti", "Ti", "Ti", "Ti", "Ti", "Ti", "Ti", "Ti", "Ti", "Ti", "Ti", "Ti", "Ti", "Ti", "Ti", "Ti", "Ti", "Ti", "Ti", "Ti", "Ti", "Ti", "Ti", "Ti", "Ti", "Ti", "Ti", "Ti", "Ti", "Ti", "Ti", "Ti", "Ti", "Ti", "Ti", "Ti", "Ti", "Ti", "Ti", "Ti", "Ti", "Ti", "Ti", "Ti", "Ti", "Ti", "Ti", "Ti", "Ti", "Ti", "Ti", "Ti", "Ti", "Ti", "Ti", "Ti", "Ti", "Ti", "Ti", "Ti", "Ti", "Ti", "Ti", "Ti", "Ti", "Ti", "Ti", "Ti", "Ti", "Ti", "Ti", "Ti", "Ti", "Ti", "Ti", "Ti", "Ti", "Ti", "Ti"], "cell": [[11.7404, 0.0, 0.0], [-5.8702, 10.167485, 0.0], [0.0, 0.0, 13.9107]], "positions": [[0.0, 0.0, 0.0], [0.0, 1.694581, 2.31845], [0.0, 0.0, 4.6369], [0.0, 1.694581, 6.95535], [0.0, 0.0, 9.2738], [0.0, 1.694581, 11.59225], [-1.46755, 2.541871, 0.0], [-1.46755, 4.236452, 2.31845], [-1.46755, 2.541871, 4.6369], [-1.46755, 4.236452, 6.95535], [-1.46755, 2.541871, 9.2738], [-1.46755, 4.236452, 11.59225], [-2.9351, 5.083742, 0.0], [-2.9351, 6.778323, 2.31845], [-2.9351, 5.083742, 4.6369], [-2.9351, 6.778323, 6.95535], [-2.9351, 5.083742, 9.2738], [-2.9351, 6.778323, 11.59225], [-4.40265, 7.625613, 0.0], [-4.40265, 9.320194, 2.31845], [-4.40265, 7.625613, 4.6369], [-4.40265, 9.320194, 6.95535], [-4.40265, 7.625613, 9.2738], [-4.40265, 9.320194, 11.59225], [2.9351, 0.0, 0.0], [2.9351, 1.694581, 2.31845], [2.9351, 0.0, 4.6369], [2.9351, 1.694581, 6.95535], [2.9351, 0.0, 9.2738], [2.9351, 1.694581, 11.59225], [1.46755, 2.541871, 0.0], [1.46755, 4.236452, 2.31845], [1.46755, 2.541871, 4.6369], [1.46755, 4.236452, 6.95535], [1.46755, 2.541871, 9.2738], [1.46755, 4.236452, 11.59225], [0.0, 5.083742, 0.0], [0.0, 6.778323, 2.31845], [0.0, 5.083742, 4.6369], [0.0, 6.778323, 6.95535], [0.0, 5.083742, 9.2738], [0.0, 6.778323, 11.59225], [-1.46755, 7.625613, 0.0], [-1.46755, 9.320194, 2.31845], [-1.46755, 7.625613, 4.6369], [-1.46755, 9.320194, 6.95535], [-1.46755, 7.625613, 9.2738], [-1.46755, 9.320194, 11.59225], [5.8702, 0.0, 0.0], [5.8702, 1.694581, 2.31845], [5.8702, 0.0, 4.6369], [5.8702, 1.694581, 6.95535], [5.8702, 0.0, 9.2738], [5.8702, 1.694581, 11.59225], [4.40265, 2.541871, 0.0], [4.40265, 4.236452, 2.31845], [4.40265, 2.541871, 4.6369], [4.40265, 4.236452, 6.95535], [4.40265, 2.541871, 9.2738], [4.40265, 4.236452, 11.59225], [2.9351, 5.083742, 0.0], [2.9351, 6.778323, 2.31845], [2.9351, 5.083742, 4.6369], [2.9351, 6.778323, 6.95535], [2.9351, 5.083742, 9.2738], [2.9351, 6.778323, 11.59225], [1.46755, 7.625613, 0.0], [1.46755, 9.320194, 2.31845], [1.46755, 7.625613, 4.6369], [1.46755, 9.320194, 6.95535], [1.46755, 7.625613, 9.2738], [1.46755, 9.320194, 11.59225], [8.8053, 0.0, 0.0], [8.8053, 1.694581, 2.31845], [8.8053, 0.0, 4.6369], [8.8053, 1.694581, 6.95535], [8.8053, 0.0, 9.2738], [8.8053, 1.694581, 11.59225], [7.33775, 2.541871, 0.0], [7.33775, 4.236452, 2.31845], [7.33775, 2.541871, 4.6369], [7.33775, 4.236452, 6.95535], [7.33775, 2.541871, 9.2738], [7.33775, 4.236452, 11.59225], [5.8702, 5.083742, 0.0], [5.8702, 6.778323, 2.31845], [5.8702, 5.083742, 4.6369], [5.8702, 6.778323, 6.95535], [5.8702, 5.083742, 9.2738], [5.8702, 6.778323, 11.59225], [4.40265, 7.625613, 0.0], [4.40265, 9.320194, 2.31845], [4.40265, 7.625613, 4.6369], [4.40265, 9.320194, 6.95535], [4.40265, 7.625613, 9.2738], [4.40265, 9.320194, 11.59225]]}, "relaxed_by_dft_angstrom": {"symbols": ["Ti", "Ti", "Ti", "Ti", "Ti", "Ti", "Ti", "Ti", "Ti", "Ti", "Ti", "Ti", "Ti", "Ti", "Ti", "Ti", "Ti", "Ti", "Ti", "Ti", "Ti", "Ti", "Ti", "Ti", "Ti", "Ti", "Ti", "Ti", "Ti", "Ti", "Ti", "Ti", "Ti", "Ti", "Ti", "Ti", "Ti", "Ti", "Ti", "Ti", "Ti", "Ti", "Ti", "Ti", "Ti", "Ti", "Ti", "Ti", "Ti", "Ti", "Ti", "Ti", "Ti", "Ti", "Ti", "Ti", "Ti", "Ti", "Ti", "Ti", "Ti", "Ti", "Ti", "Ti", "Ti", "Ti", "Ti", "Ti", "Ti", "Ti", "Ti", "Ti", "Ti", "Ti", "Ti", "Ti", "Ti", "Ti", "Ti", "Ti", "Ti", "Ti", "Ti", "Ti", "Ti", "Ti", "Ti", "Ti", "Ti", "Ti", "Ti", "Ti", "Ti", "Ti", "Ti", "Ti"], "cell": [[11.7404, 0.0, 0.0], [-5.8702, 10.167485, 0.0], [0.0, 0.0, 13.9107]], "positions": [[-0.0, -0.0, -0.0], [0.0, 1.694581, 2.31845], [-0.0, -0.0, 4.6369], [0.0, 1.694581, 6.95535], [-0.0, -0.0, 9.2738], [0.0, 1.694581, 11.59225], [-1.46755, 2.541871, -0.0], [-1.46755, 4.236452, 2.31845], [-1.46755, 2.541871, 4.6369], [-1.46755, 4.236452, 6.95535], [-1.46755, 2.541871, 9.2738], [-1.46755, 4.236452, 11.59225], [-2.9351, 5.083742, -0.0], [-2.9351, 6.778323, 2.31845], [-2.9351, 5.083742, 4.6369], [-2.9351, 6.778323, 6.95535], [-2.9351, 5.083742, 9.2738], [-2.9351, 6.778323, 11.59225], [-4.40265, 7.625613, -0.0], [-4.40265, 9.320194, 2.31845], [-4.40265, 7.625613, 4.6369], [-4.40265, 9.320194, 6.95535], [-4.40265, 7.625613, 9.2738], [-4.40265, 9.320194, 11.59225], [2.9351, -0.0, -0.0], [2.9351, 1.694581, 2.31845], [2.9351, -0.0, 4.6369], [2.9351, 1.694581, 6.95535], [2.9351, -0.0, 9.2738], [2.9351, 1.694581, 11.59225], [1.46755, 2.541871, -0.0], [1.46755, 4.236452, 2.31845], [1.46755, 2.541871, 4.6369], [1.46755, 4.236452, 6.95535], [1.46755, 2.541871, 9.2738], [1.46755, 4.236452, 11.59225], [-0.0, 5.083742, -0.0], [-0.0, 6.778323, 2.31845], [-0.0, 5.083742, 4.6369], [-0.0, 6.778323, 6.95535], [-0.0, 5.083742, 9.2738], [-0.0, 6.778323, 11.59225], [-1.46755, 7.625613, -0.0], [-1.46755, 9.320194, 2.31845], [-1.46755, 7.625613, 4.6369], [-1.46755, 9.320194, 6.95535], [-1.46755, 7.625613, 9.2738], [-1.46755, 9.320194, 11.59225], [5.8702, -0.0, -0.0], [5.8702, 1.694581, 2.31845], [5.8702, -0.0, 4.6369], [5.8702, 1.694581, 6.95535], [5.8702, -0.0, 9.2738], [5.8702, 1.694581, 11.59225], [4.40265, 2.541871, -0.0], [4.40265, 4.236452, 2.31845], [4.40265, 2.541871, 4.6369], [4.40265, 4.236452, 6.95535], [4.40265, 2.541871, 9.2738], [4.40265, 4.236452, 11.59225], [2.9351, 5.083742, -0.0], [2.9351, 6.778323, 2.31845], [2.9351, 5.083742, 4.6369], [2.9351, 6.778323, 6.95535], [2.9351, 5.083742, 9.2738], [2.9351, 6.778323, 11.59225], [1.46755, 7.625613, -0.0], [1.46755, 9.320194, 2.31845], [1.46755, 7.625613, 4.6369], [1.46755, 9.320194, 6.95535], [1.46755, 7.625613, 9.2738], [1.46755, 9.320194, 11.59225], [8.8053, -0.0, -0.0], [8.8053, 1.694581, 2.31845], [8.8053, -0.0, 4.6369], [8.8053, 1.694581, 6.95535], [8.8053, -0.0, 9.2738], [8.8053, 1.694581, 11.59225], [7.33775, 2.541871, -0.0], [7.33775, 4.236452, 2.31845], [7.33775, 2.541871, 4.6369], [7.33775, 4.236452, 6.95535], [7.33775, 2.541871, 9.2738], [7.33775, 4.236452, 11.59225], [5.8702, 5.083742, -0.0], [5.8702, 6.778323, 2.31845], [5.8702, 5.083742, 4.6369], [5.8702, 6.778323, 6.95535], [5.8702, 5.083742, 9.2738], [5.8702, 6.778323, 11.59225], [4.40265, 7.625613, -0.0], [4.40265, 9.320194, 2.31845], [4.40265, 7.625613, 4.6369], [4.40265, 9.320194, 6.95535], [4.40265, 7.625613, 9.2738], [4.40265, 9.320194, 11.59225]]}}, {"cell": "grain with one Pd", "site": "in place of one Ti, 12 neighbours at 2.85–2.93 Å and the next at 4.15", "energy_from_the_grain_eV": 0.0, "k_mesh": [5, 5, 4], "energy_eV": -244901.4601576661, "stress_GPa": [[0.2209, -0.0, -0.0], [-0.0, 0.2209, -0.0], [-0.0, -0.0, 0.1896]], "total_site_moment_bohr_magnetons": 0.0, "start_made_by": "relaxation in the learned potential PET-MAD", "start_angstrom": {"symbols": ["Pd", "Ti", "Ti", "Ti", "Ti", "Ti", "Ti", "Ti", "Ti", "Ti", "Ti", "Ti", "Ti", "Ti", "Ti", "Ti", "Ti", "Ti", "Ti", "Ti", "Ti", "Ti", "Ti", "Ti", "Ti", "Ti", "Ti", "Ti", "Ti", "Ti", "Ti", "Ti", "Ti", "Ti", "Ti", "Ti", "Ti", "Ti", "Ti", "Ti", "Ti", "Ti", "Ti", "Ti", "Ti", "Ti", "Ti", "Ti", "Ti", "Ti", "Ti", "Ti", "Ti", "Ti", "Ti", "Ti", "Ti", "Ti", "Ti", "Ti", "Ti", "Ti", "Ti", "Ti", "Ti", "Ti", "Ti", "Ti", "Ti", "Ti", "Ti", "Ti", "Ti", "Ti", "Ti", "Ti", "Ti", "Ti", "Ti", "Ti", "Ti", "Ti", "Ti", "Ti", "Ti", "Ti", "Ti", "Ti", "Ti", "Ti", "Ti", "Ti", "Ti", "Ti", "Ti", "Ti"], "cell": [[11.7404, 0.0, 0.0], [-5.8702, 10.167485, 0.0], [0.0, 0.0, 13.9107]], "positions": [[0.000944, 0.003896, 0.004883], [0.000944, 1.66407, 2.299567], [0.000944, 0.003896, 4.590673], [0.000944, 1.693385, 6.960233], [0.000944, 0.003896, 9.329794], [0.000944, 1.66407, 11.620899], [-1.511773, 2.507898, 0.004883], [-1.460327, 4.228092, 2.318585], [-1.454534, 2.545874, 4.637418], [-1.465535, 4.239675, 6.960233], [-1.454534, 2.545874, 9.283048], [-1.460327, 4.228092, 11.601882], [-2.925206, 5.092806, 0.004883], [-2.94163, 6.793785, 2.318585], [-2.936545, 5.086259, 4.635036], [-2.934203, 6.783483, 6.960233], [-2.936545, 5.086259, 9.28543], [-2.94163, 6.793785, 11.601882], [-4.457086, 7.609329, 0.004883], [-4.431503, 9.341294, 2.299567], [-4.395577, 7.639912, 4.637418], [-4.406116, 9.326637, 6.960233], [-4.395577, 7.639912, 9.283048], [-4.431503, 9.341294, 11.620899], [2.925831, 0.061947, 0.004883], [2.954906, 1.709367, 2.344271], [2.9301, -0.006612, 4.637418], [2.933454, 1.696981, 6.960233], [2.9301, -0.006612, 9.283048], [2.954906, 1.709367, 11.576196], [1.513661, 2.507898, 0.004883], [1.462215, 4.228092, 2.318585], [1.456422, 2.545874, 4.637418], [1.467423, 4.239675, 6.960233], [1.456422, 2.545874, 9.283048], [1.462215, 4.228092, 11.601882], [0.000944, 5.055286, 0.004883], [0.000944, 6.78222, 2.301417], [0.000944, 5.096187, 4.637692], [0.000944, 6.78222, 6.960233], [0.000944, 5.096187, 9.282775], [0.000944, 6.78222, 11.619049], [-1.494624, 7.645686, 0.004883], [-1.480359, 9.324781, 2.318585], [-1.459203, 7.625236, 4.637692], [-1.467724, 9.3235, 6.960233], [-1.459203, 7.625236, 9.282775], [-1.480359, 9.324781, 11.601882], [5.871144, -0.006439, 0.004883], [5.871144, 1.69836, 2.317987], [5.871144, 0.006655, 4.635036], [5.871144, 1.695638, 6.960233], [5.871144, 0.006655, 9.28543], [5.871144, 1.69836, 11.602479], [4.393591, 2.539992, 0.004883], [4.403492, 4.240407, 2.317987], [4.407302, 2.547908, 4.649061], [4.401136, 4.241768, 6.960233], [4.407302, 2.547908, 9.271405], [4.403492, 4.240407, 11.602479], [2.927094, 5.092806, 0.004883], [2.943519, 6.793785, 2.318585], [2.938433, 5.086259, 4.635036], [2.936092, 6.783483, 6.960233], [2.938433, 5.086259, 9.28543], [2.943519, 6.793785, 11.601882], [1.496512, 7.645686, 0.004883], [1.482248, 9.324781, 2.318585], [1.461091, 7.625236, 4.637692], [1.469612, 9.3235, 6.960233], [1.461091, 7.625236, 9.282775], [1.482248, 9.324781, 11.601882], [8.816457, 0.061947, 0.004883], [8.787382, 1.709367, 2.344271], [8.812188, -0.006612, 4.637418], [8.808834, 1.696981, 6.960233], [8.812188, -0.006612, 9.283048], [8.787382, 1.709367, 11.576196], [7.348698, 2.539992, 0.004883], [7.338796, 4.240407, 2.317987], [7.334986, 2.547908, 4.649061], [7.341153, 4.241768, 6.960233], [7.334986, 2.547908, 9.271405], [7.338796, 4.240407, 11.602479], [5.871144, 5.09919, 0.004883], [5.871144, 6.76044, 2.344271], [5.871144, 5.083357, 4.649061], [5.871144, 6.785211, 6.960233], [5.871144, 5.083357, 9.271405], [5.871144, 6.76044, 11.576196], [4.458974, 7.609329, 0.004883], [4.433391, 9.341294, 2.299567], [4.397466, 7.639912, 4.637418], [4.408004, 9.326637, 6.960233], [4.397466, 7.639912, 9.283048], [4.433391, 9.341294, 11.620899]]}, "relaxed_by_dft_angstrom": {"symbols": ["Pd", "Ti", "Ti", "Ti", "Ti", "Ti", "Ti", "Ti", "Ti", "Ti", "Ti", "Ti", "Ti", "Ti", "Ti", "Ti", "Ti", "Ti", "Ti", "Ti", "Ti", "Ti", "Ti", "Ti", "Ti", "Ti", "Ti", "Ti", "Ti", "Ti", "Ti", "Ti", "Ti", "Ti", "Ti", "Ti", "Ti", "Ti", "Ti", "Ti", "Ti", "Ti", "Ti", "Ti", "Ti", "Ti", "Ti", "Ti", "Ti", "Ti", "Ti", "Ti", "Ti", "Ti", "Ti", "Ti", "Ti", "Ti", "Ti", "Ti", "Ti", "Ti", "Ti", "Ti", "Ti", "Ti", "Ti", "Ti", "Ti", "Ti", "Ti", "Ti", "Ti", "Ti", "Ti", "Ti", "Ti", "Ti", "Ti", "Ti", "Ti", "Ti", "Ti", "Ti", "Ti", "Ti", "Ti", "Ti", "Ti", "Ti", "Ti", "Ti", "Ti", "Ti", "Ti", "Ti"], "cell": [[11.7404, 0.0, 0.0], [-5.8702, 10.167485, 0.0], [0.0, 0.0, 13.9107]], "positions": [[0.000944, 0.003896, 0.004883], [0.000944, 1.680553, 2.305522], [0.000944, 0.003896, 4.571878], [0.000944, 1.685964, 6.960233], [0.000944, 0.003896, 9.348588], [0.000944, 1.680553, 11.614945], [-1.517096, 2.514141, 0.004883], [-1.466093, 4.238066, 2.318388], [-1.452508, 2.542535, 4.640773], [-1.464029, 4.241716, 6.960233], [-1.452508, 2.542535, 9.279694], [-1.466093, 4.238066, 11.602078], [-2.933395, 5.088078, 0.004883], [-2.935876, 6.783805, 2.318388], [-2.939687, 5.084445, 4.635201], [-2.931682, 6.783767, 6.960233], [-2.939687, 5.084445, 9.285265], [-2.935876, 6.783805, 11.602078], [-4.45434, 7.601598, 0.004883], [-4.417229, 9.333053, 2.305522], [-4.397456, 7.643335, 4.640773], [-4.412543, 9.330347, 6.960233], [-4.397456, 7.643335, 9.279694], [-4.417229, 9.333053, 11.614945], [2.9339, 0.063435, 0.004883], [2.960954, 1.712859, 2.357124], [2.926196, -0.006697, 4.640773], [2.935555, 1.698195, 6.960233], [2.926196, -0.006697, 9.279694], [2.960954, 1.712859, 11.563342], [1.518984, 2.514141, 0.004883], [1.467981, 4.238066, 2.318388], [1.454396, 2.542535, 4.640773], [1.465917, 4.241716, 6.960233], [1.454396, 2.542535, 9.279694], [1.467981, 4.238066, 11.602078], [0.000944, 5.047175, 0.004883], [0.000944, 6.78222, 2.291407], [0.000944, 5.100026, 4.634167], [0.000944, 6.78222, 6.960233], [0.000944, 5.100026, 9.286299], [0.000944, 6.78222, 11.62906], [-1.501649, 7.649742, 0.004883], [-1.468838, 9.324788, 2.318388], [-1.455878, 7.623316, 4.634167], [-1.46671, 9.321175, 6.960233], [-1.455878, 7.623316, 9.286299], [-1.468838, 9.324788, 11.602078], [5.871144, 0.003017, 0.004883], [5.871144, 1.704809, 2.320197], [5.871144, 0.010283, 4.635201], [5.871144, 1.694256, 6.960233], [5.871144, 0.010283, 9.285265], [5.871144, 1.704809, 11.600269], [4.405681, 2.546972, 0.004883], [4.409078, 4.237182, 2.320197], [4.407223, 2.547863, 4.649157], [4.399939, 4.242459, 6.960233], [4.407223, 2.547863, 9.27131], [4.409078, 4.237182, 11.600269], [2.935283, 5.088078, 0.004883], [2.937764, 6.783805, 2.318388], [2.941575, 5.084445, 4.635201], [2.933571, 6.783767, 6.960233], [2.941575, 5.084445, 9.285265], [2.937764, 6.783805, 11.602078], [1.503537, 7.649742, 0.004883], [1.470727, 9.324788, 2.318388], [1.457766, 7.623316, 4.634167], [1.468598, 9.321175, 6.960233], [1.457766, 7.623316, 9.286299], [1.470727, 9.324788, 11.602078], [8.808388, 0.063435, 0.004883], [8.781334, 1.712859, 2.357124], [8.816092, -0.006697, 4.640773], [8.806733, 1.698195, 6.960233], [8.816092, -0.006697, 9.279694], [8.781334, 1.712859, 11.563342], [7.336607, 2.546972, 0.004883], [7.33321, 4.237182, 2.320197], [7.335065, 2.547863, 4.649157], [7.34235, 4.242459, 6.960233], [7.335065, 2.547863, 9.27131], [7.33321, 4.237182, 11.600269], [5.871144, 5.085229, 0.004883], [5.871144, 6.753456, 2.357124], [5.871144, 5.083448, 4.649157], [5.871144, 6.782785, 6.960233], [5.871144, 5.083448, 9.27131], [5.871144, 6.753456, 11.563342], [4.456228, 7.601598, 0.004883], [4.419117, 9.333053, 2.305522], [4.399344, 7.643335, 4.640773], [4.414431, 9.330347, 6.960233], [4.399344, 7.643335, 9.279694], [4.419117, 9.333053, 11.614945]]}}, {"cell": "clean Σ13(31-40) tilt boundary", "k_mesh": [4, 3, 2], "energy_eV": -280478.9120762817, "stress_GPa": [[-3.136, -0.0759, -0.1435], [-0.0759, -0.3206, -0.0244], [-0.1435, -0.0244, -0.8672]], "total_site_moment_bohr_magnetons": 0.0, "start_made_by": "relaxation in the learned potential PET-MAD", "start_angstrom": {"symbols": ["Ti", "Ti", "Ti", "Ti", "Ti", "Ti", "Ti", "Ti", "Ti", "Ti", "Ti", "Ti", "Ti", "Ti", "Ti", "Ti", "Ti", "Ti", "Ti", "Ti", "Ti", "Ti", "Ti", "Ti", "Ti", "Ti", "Ti", "Ti", "Ti", "Ti", "Ti", "Ti", "Ti", "Ti", "Ti", "Ti", "Ti", "Ti", "Ti", "Ti", "Ti", "Ti", "Ti", "Ti", "Ti", "Ti", "Ti", "Ti", "Ti", "Ti", "Ti", "Ti", "Ti", "Ti", "Ti", "Ti", "Ti", "Ti", "Ti", "Ti", "Ti", "Ti", "Ti", "Ti", "Ti", "Ti", "Ti", "Ti", "Ti", "Ti", "Ti", "Ti", "Ti", "Ti", "Ti", "Ti", "Ti", "Ti", "Ti", "Ti", "Ti", "Ti", "Ti", "Ti", "Ti", "Ti", "Ti", "Ti", "Ti", "Ti", "Ti", "Ti", "Ti", "Ti", "Ti", "Ti", "Ti", "Ti", "Ti", "Ti", "Ti", "Ti", "Ti", "Ti", "Ti", "Ti", "Ti", "Ti", "Ti", "Ti", "Ti", "Ti"], "cell": [[9.2738, 0.0, 0.0], [0.0, 10.582654, 0.0], [2.086605, -4.938572, 19.524311]], "positions": [[8.28454, 0.054344, 15.128377], [10.50137, 6.194177, 14.885966], [7.538523, 2.852863, 15.818952], [10.363365, -1.494287, 15.483573], [8.005874, 5.680644, 16.382661], [10.213457, 1.228113, 16.4364], [7.984972, -2.030272, 17.153544], [10.044853, 4.093215, 16.814181], [7.900077, 0.761094, 18.014877], [10.309619, -3.689929, 17.655989], [7.80404, 3.67524, 18.53224], [10.24223, -0.876169, 18.376243], [7.956606, -4.107916, 19.294708], [10.191912, 2.090138, 19.084585], [1.199149, 3.616692, 0.462917], [3.434455, 9.814746, 0.252795], [1.148831, 6.582999, 1.17126], [3.587021, 2.03159, 1.015263], [1.081442, 9.396759, 1.891513], [3.490984, 4.945736, 1.532626], [1.346208, 1.613615, 2.733321], [3.40609, 7.737102, 2.393959], [1.177604, 4.478717, 3.111103], [3.385187, 0.026186, 3.164842], [1.027696, 7.201117, 4.06393], [3.852539, 2.853967, 3.72855], [0.889691, -0.487348, 4.661536], [3.106521, 5.652486, 4.419126], [9.22433, 2.667513, 14.161333], [3.19349, -2.632634, 14.402546], [8.777668, 5.357126, 13.477312], [1.925109, 0.89383, 13.749151], [9.54044, -2.452385, 12.815077], [2.073404, 3.833525, 13.125368], [9.078475, 0.382243, 12.218897], [2.203842, 6.518549, 12.106542], [9.113709, 3.333952, 11.418415], [2.378839, -1.214925, 11.834881], [9.151986, 6.068601, 10.530876], [2.144233, 1.670867, 11.042547], [9.231581, -1.655996, 10.125378], [2.240914, 4.457767, 10.149531], [9.150147, 1.249063, 9.397972], [2.15948, 7.362826, 9.422124], [9.246828, 4.035963, 8.504955], [2.239075, -0.361771, 9.016626], [9.012222, 6.921755, 7.712621], [2.277352, 2.372878, 8.129088], [9.187219, -0.811719, 7.44096], [2.312587, 5.324586, 7.328606], [9.317657, 1.873305, 6.422135], [1.850622, 8.159215, 6.732426], [9.465952, 4.813, 5.798351], [2.613393, 0.349703, 6.07019], [8.197571, 8.339464, 5.144956], [2.166732, 3.039317, 5.38617], [3.64764, 0.054344, 15.128377], [5.86447, 6.194177, 14.885966], [2.901623, 2.852863, 15.818952], [5.726465, -1.494287, 15.483573], [3.368974, 5.680644, 16.382661], [5.576557, 1.228113, 16.4364], [3.348072, -2.030272, 17.153544], [5.407953, 4.093215, 16.814181], [3.263177, 0.761094, 18.014877], [5.672719, -3.689929, 17.655989], [3.16714, 3.67524, 18.53224], [5.60533, -0.876169, 18.376243], [3.319706, -4.107916, 19.294708], [5.555012, 2.090138, 19.084585], [5.836049, 3.616692, 0.462917], [8.071355, 9.814746, 0.252795], [5.785731, 6.582999, 1.17126], [8.223921, 2.03159, 1.015263], [5.718342, 9.396759, 1.891513], [8.127884, 4.945736, 1.532626], [5.983108, 1.613615, 2.733321], [8.04299, 7.737102, 2.393959], [5.814504, 4.478717, 3.111103], [8.022087, 0.026186, 3.164842], [5.664596, 7.201117, 4.06393], [8.489439, 2.853967, 3.72855], [5.526591, -0.487348, 4.661536], [7.743421, 5.652486, 4.419126], [4.58743, 2.667513, 14.161333], [7.83039, -2.632634, 14.402546], [4.140768, 5.357126, 13.477312], [6.562009, 0.89383, 13.749151], [4.90354, -2.452385, 12.815077], [6.710304, 3.833525, 13.125368], [4.441575, 0.382243, 12.218897], [6.840742, 6.518549, 12.106542], [4.476809, 3.333952, 11.418415], [7.015739, -1.214925, 11.834881], [4.515086, 6.068601, 10.530876], [6.781133, 1.670867, 11.042547], [4.594681, -1.655996, 10.125378], [6.877814, 4.457767, 10.149531], [4.513247, 1.249063, 9.397972], [6.79638, 7.362826, 9.422124], [4.609928, 4.035963, 8.504955], [6.875975, -0.361771, 9.016626], [4.375322, 6.921755, 7.712621], [6.914252, 2.372878, 8.129088], [4.550319, -0.811719, 7.44096], [6.949487, 5.324586, 7.328606], [4.680757, 1.873305, 6.422135], [6.487522, 8.159215, 6.732426], [4.829052, 4.813, 5.798351], [7.250293, 0.349703, 6.07019], [3.560671, 8.339464, 5.144956], [6.803632, 3.039317, 5.38617]]}, "relaxed_by_dft_angstrom": {"symbols": ["Ti", "Ti", "Ti", "Ti", "Ti", "Ti", "Ti", "Ti", "Ti", "Ti", "Ti", "Ti", "Ti", "Ti", "Ti", "Ti", "Ti", "Ti", "Ti", "Ti", "Ti", "Ti", "Ti", "Ti", "Ti", "Ti", "Ti", "Ti", "Ti", "Ti", "Ti", "Ti", "Ti", "Ti", "Ti", "Ti", "Ti", "Ti", "Ti", "Ti", "Ti", "Ti", "Ti", "Ti", "Ti", "Ti", "Ti", "Ti", "Ti", "Ti", "Ti", "Ti", "Ti", "Ti", "Ti", "Ti", "Ti", "Ti", "Ti", "Ti", "Ti", "Ti", "Ti", "Ti", "Ti", "Ti", "Ti", "Ti", "Ti", "Ti", "Ti", "Ti", "Ti", "Ti", "Ti", "Ti", "Ti", "Ti", "Ti", "Ti", "Ti", "Ti", "Ti", "Ti", "Ti", "Ti", "Ti", "Ti", "Ti", "Ti", "Ti", "Ti", "Ti", "Ti", "Ti", "Ti", "Ti", "Ti", "Ti", "Ti", "Ti", "Ti", "Ti", "Ti", "Ti", "Ti", "Ti", "Ti", "Ti", "Ti", "Ti", "Ti"], "cell": [[9.2738, 0.0, 0.0], [0.0, 10.582654, 0.0], [2.086605, -4.938572, 19.524311]], "positions": [[8.266245, -0.003844, 15.125327], [10.488684, 6.119645, 14.911225], [7.601742, 2.863128, 15.837667], [10.343627, -1.551484, 15.533203], [7.991599, 5.681297, 16.443662], [10.244124, 1.194685, 16.413109], [7.950306, -2.040427, 17.19225], [10.093816, 4.073308, 16.882448], [7.910004, 0.767075, 17.980974], [10.285554, -3.683872, 17.661337], [7.833141, 3.657098, 18.557568], [10.222191, -0.878294, 18.394464], [7.947344, -4.088056, 19.29952], [10.214422, 2.043683, 19.083473], [1.176639, 3.663147, 0.464029], [3.443718, 9.794886, 0.247982], [1.16887, 6.585124, 1.153038], [3.55792, 2.049732, 0.989935], [1.105507, 9.390702, 1.886165], [3.481057, 4.939755, 1.566528], [1.297245, 1.633522, 2.665054], [3.440755, 7.747257, 2.355253], [1.146937, 4.512145, 3.134393], [3.399462, 0.025533, 3.103841], [1.047434, 7.258314, 4.0143], [3.789319, 2.843702, 3.709835], [0.902377, -0.412815, 4.636277], [3.124816, 5.710673, 4.422176], [9.23041, 2.62554, 14.116963], [3.206888, -2.692462, 14.452464], [8.82481, 5.311663, 13.444288], [1.936064, 0.812288, 13.72427], [9.512648, -2.419723, 12.813399], [2.11737, 3.764682, 13.100728], [9.10428, 0.410212, 12.159538], [2.169004, 6.491472, 12.125931], [9.143169, 3.333716, 11.389454], [2.366476, -1.235673, 11.780823], [9.128286, 6.096689, 10.534258], [2.159727, 1.670412, 11.020416], [9.245279, -1.649528, 10.119512], [2.241889, 4.450624, 10.15898], [9.149172, 1.256206, 9.388523], [2.145783, 7.356358, 9.427991], [9.231334, 4.036418, 8.527087], [2.262776, -0.389859, 9.013244], [9.024585, 6.942502, 7.76668], [2.247892, 2.373114, 8.158049], [9.222057, -0.784643, 7.421572], [2.286781, 5.296618, 7.387965], [9.273691, 1.942148, 6.446775], [1.878413, 8.126553, 6.734103], [9.454997, 4.894541, 5.823233], [2.566251, 0.395167, 6.103214], [8.184173, 8.399292, 5.095038], [2.160651, 3.08129, 5.43054], [3.629345, -0.003844, 15.125327], [5.851784, 6.119645, 14.911225], [2.964842, 2.863128, 15.837667], [5.706727, -1.551484, 15.533203], [3.354699, 5.681297, 16.443662], [5.607224, 1.194685, 16.413109], [3.313406, -2.040427, 17.19225], [5.456916, 4.073308, 16.882448], [3.273104, 0.767075, 17.980974], [5.648654, -3.683872, 17.661337], [3.196241, 3.657098, 18.557568], [5.585291, -0.878294, 18.394464], [3.310444, -4.088056, 19.29952], [5.577522, 2.043683, 19.083473], [5.813539, 3.663147, 0.464029], [8.080618, 9.794886, 0.247982], [5.80577, 6.585124, 1.153038], [8.19482, 2.049732, 0.989935], [5.742407, 9.390702, 1.886165], [8.117957, 4.939755, 1.566528], [5.934145, 1.633522, 2.665054], [8.077655, 7.747257, 2.355253], [5.783837, 4.512145, 3.134393], [8.036362, 0.025533, 3.103841], [5.684334, 7.258314, 4.0143], [8.426219, 2.843702, 3.709835], [5.539277, -0.412815, 4.636277], [7.761716, 5.710673, 4.422176], [4.59351, 2.62554, 14.116963], [7.843788, -2.692462, 14.452464], [4.18791, 5.311663, 13.444288], [6.572964, 0.812288, 13.72427], [4.875748, -2.419723, 12.813399], [6.75427, 3.764682, 13.100728], [4.46738, 0.410212, 12.159538], [6.805904, 6.491472, 12.125931], [4.506269, 3.333716, 11.389454], [7.003376, -1.235673, 11.780823], [4.491386, 6.096689, 10.534258], [6.796627, 1.670412, 11.020416], [4.608379, -1.649528, 10.119512], [6.878789, 4.450624, 10.15898], [4.512272, 1.256206, 9.388523], [6.782683, 7.356358, 9.427991], [4.594434, 4.036418, 8.527087], [6.899676, -0.389859, 9.013244], [4.387685, 6.942502, 7.76668], [6.884792, 2.373114, 8.158049], [4.585157, -0.784643, 7.421572], [6.923681, 5.296618, 7.387965], [4.636791, 1.942148, 6.446775], [6.515313, 8.126553, 6.734103], [4.818097, 4.894541, 5.823233], [7.203151, 0.395167, 6.103214], [3.547273, 8.399292, 5.095038], [6.797551, 3.08129, 5.43054]]}}, {"cell": "Σ13(31-40) tilt boundary with one Pd", "site": "in place of one Ti, 0.6 Å from site 7, 10 neighbours at 2.47–3.19 Å and the next at 3.45", "energy_from_the_grain_eV": -0.396, "k_mesh": [4, 3, 2], "energy_eV": -284961.50358891, "stress_GPa": [[-2.9287, -0.0864, -0.3287], [-0.0864, -0.4798, -0.2266], [-0.3287, -0.2266, -0.7374]], "total_site_moment_bohr_magnetons": 0.0, "start_made_by": "relaxation in the learned potential PET-MAD", "start_angstrom": {"symbols": ["Ti", "Ti", "Ti", "Ti", "Ti", "Ti", "Ti", "Ti", "Ti", "Ti", "Ti", "Ti", "Ti", "Ti", "Ti", "Ti", "Ti", "Ti", "Ti", "Ti", "Ti", "Ti", "Ti", "Ti", "Ti", "Ti", "Ti", "Ti", "Pd", "Ti", "Ti", "Ti", "Ti", "Ti", "Ti", "Ti", "Ti", "Ti", "Ti", "Ti", "Ti", "Ti", "Ti", "Ti", "Ti", "Ti", "Ti", "Ti", "Ti", "Ti", "Ti", "Ti", "Ti", "Ti", "Ti", "Ti", "Ti", "Ti", "Ti", "Ti", "Ti", "Ti", "Ti", "Ti", "Ti", "Ti", "Ti", "Ti", "Ti", "Ti", "Ti", "Ti", "Ti", "Ti", "Ti", "Ti", "Ti", "Ti", "Ti", "Ti", "Ti", "Ti", "Ti", "Ti", "Ti", "Ti", "Ti", "Ti", "Ti", "Ti", "Ti", "Ti", "Ti", "Ti", "Ti", "Ti", "Ti", "Ti", "Ti", "Ti", "Ti", "Ti", "Ti", "Ti", "Ti", "Ti", "Ti", "Ti", "Ti", "Ti", "Ti", "Ti"], "cell": [[9.2738, 0.0, 0.0], [0.0, 10.582654, 0.0], [2.086605, -4.938572, 19.524311]], "positions": [[8.233275, -0.044763, 15.130921], [10.455343, 6.156653, 14.968597], [7.866178, 3.000494, 15.68085], [10.32503, -1.51688, 15.540256], [8.018953, 5.764606, 16.553078], [10.299402, 1.260754, 16.313647], [7.967163, -2.01315, 17.21145], [10.234029, 4.188241, 17.02168], [7.984453, 0.865079, 17.907992], [10.327183, -3.606401, 17.713512], [7.894226, 3.67809, 18.521864], [10.24818, -0.783685, 18.371033], [7.986222, -4.033344, 19.33311], [10.287131, 2.097119, 19.04322], [1.202802, 3.706485, 0.462778], [3.517139, 9.837248, 0.266175], [1.201951, 6.612441, 1.162576], [3.582687, 2.107681, 0.999322], [1.145016, 9.429105, 1.922338], [3.507035, 4.985852, 1.571724], [1.314778, 1.675895, 2.686879], [3.466468, 7.771777, 2.347218], [1.165123, 4.545488, 3.136078], [3.422678, 0.069885, 3.1192], [1.060704, 7.290308, 4.026056], [3.808969, 2.884706, 3.725394], [0.913392, -0.37672, 4.651775], [3.127319, 5.741403, 4.438936], [8.882158, 2.245637, 13.516142], [3.169402, -2.700052, 14.459175], [8.80202, 5.278711, 13.494137], [1.901079, 0.710056, 13.705726], [9.496071, -2.490082, 12.818207], [1.910322, 3.613405, 13.486281], [9.087225, 0.238897, 12.039122], [2.07185, 6.285664, 12.20966], [9.125315, 3.369877, 11.244594], [2.33299, -1.352141, 11.771154], [9.087322, 6.073564, 10.485111], [2.101435, 1.584954, 11.076662], [9.210157, -1.72563, 10.077145], [2.218987, 4.417225, 10.189245], [9.120994, 1.243974, 9.372128], [2.14249, 7.297342, 9.467105], [9.215624, 4.063165, 8.507128], [2.239863, -0.424215, 9.045135], [9.005361, 6.968985, 7.738511], [2.218662, 2.351903, 8.203383], [9.223745, -0.757036, 7.398869], [2.280086, 5.287614, 7.397479], [9.270761, 1.973592, 6.436478], [1.893504, 8.138583, 6.758188], [9.466204, 4.927766, 5.80906], [2.565238, 0.412985, 6.127685], [8.174523, 8.439623, 5.076187], [2.170499, 3.104884, 5.450102], [3.642176, -0.007679, 15.156758], [5.8999, 6.072205, 14.897369], [3.148642, 2.875627, 16.04751], [5.680688, -1.606464, 15.569355], [3.411004, 5.712864, 16.456048], [5.724206, 1.227969, 16.357842], [3.324451, -2.020632, 17.222874], [5.587126, 4.0842, 16.868329], [3.320197, 0.788739, 17.973648], [5.665195, -3.657859, 17.6939], [3.286387, 3.748912, 18.643156], [5.629101, -0.825955, 18.382645], [3.340744, -4.053799, 19.351236], [5.616643, 2.069495, 19.069176], [5.844294, 3.736896, 0.45279], [8.109533, 9.833258, 0.288001], [5.847688, 6.629891, 1.113982], [8.215616, 2.119314, 1.008818], [5.773856, 9.41294, 1.918419], [8.14732, 4.997451, 1.564452], [5.943351, 1.670281, 2.673974], [8.107193, 7.782406, 2.351091], [5.806629, 4.550624, 3.12184], [8.054792, 0.075633, 3.11795], [5.693469, 7.284343, 4.00142], [8.43759, 2.886506, 3.716663], [5.545993, -0.379186, 4.65613], [7.769371, 5.744727, 4.429767], [4.547476, 2.573886, 14.116665], [7.809998, -2.698526, 14.440045], [4.118812, 5.228065, 13.494942], [6.45292, 0.651132, 13.739575], [4.854967, -2.470905, 12.82836], [6.641629, 3.777935, 13.043625], [4.426288, 0.334977, 12.154399], [6.825071, 6.454417, 12.133317], [4.398734, 3.306798, 11.460251], [6.955042, -1.305916, 11.741793], [4.463715, 6.074898, 10.603225], [6.753838, 1.658496, 11.068035], [4.581055, -1.673265, 10.106299], [6.818531, 4.399936, 10.166648], [4.492341, 1.269866, 9.417926], [6.747763, 7.314243, 9.414217], [4.563591, 4.037051, 8.540217], [6.88277, -0.399721, 9.034477], [4.373333, 6.942033, 7.781381], [6.865714, 2.363474, 8.176955], [4.581057, -0.763597, 7.429639], [6.914914, 5.293103, 7.384549], [4.63003, 1.969515, 6.467806], [6.511072, 8.138269, 6.741352], [4.827303, 4.924147, 5.817039], [7.201741, 0.421165, 6.116476], [3.552293, 8.431808, 5.091009], [6.796668, 3.104844, 5.434287]]}, "relaxed_by_dft_angstrom": {"symbols": ["Ti", "Ti", "Ti", "Ti", "Ti", "Ti", "Ti", "Ti", "Ti", "Ti", "Ti", "Ti", "Ti", "Ti", "Ti", "Ti", "Ti", "Ti", "Ti", "Ti", "Ti", "Ti", "Ti", "Ti", "Ti", "Ti", "Ti", "Ti", "Pd", "Ti", "Ti", "Ti", "Ti", "Ti", "Ti", "Ti", "Ti", "Ti", "Ti", "Ti", "Ti", "Ti", "Ti", "Ti", "Ti", "Ti", "Ti", "Ti", "Ti", "Ti", "Ti", "Ti", "Ti", "Ti", "Ti", "Ti", "Ti", "Ti", "Ti", "Ti", "Ti", "Ti", "Ti", "Ti", "Ti", "Ti", "Ti", "Ti", "Ti", "Ti", "Ti", "Ti", "Ti", "Ti", "Ti", "Ti", "Ti", "Ti", "Ti", "Ti", "Ti", "Ti", "Ti", "Ti", "Ti", "Ti", "Ti", "Ti", "Ti", "Ti", "Ti", "Ti", "Ti", "Ti", "Ti", "Ti", "Ti", "Ti", "Ti", "Ti", "Ti", "Ti", "Ti", "Ti", "Ti", "Ti", "Ti", "Ti", "Ti", "Ti", "Ti", "Ti"], "cell": [[9.2738, 0.0, 0.0], [0.0, 10.582654, 0.0], [2.086605, -4.938572, 19.524311]], "positions": [[8.229074, -0.013825, 15.122203], [10.47825, 6.186213, 14.956688], [7.815332, 2.961936, 15.710011], [10.327952, -1.518619, 15.535968], [8.011597, 5.742093, 16.527332], [10.305504, 1.225895, 16.330947], [7.985025, -2.013397, 17.208797], [10.194919, 4.179503, 16.959937], [7.986769, 0.846532, 17.919598], [10.33408, -3.631573, 17.700681], [7.88474, 3.69096, 18.52239], [10.260348, -0.806727, 18.385737], [7.989832, -4.026803, 19.331305], [10.280621, 2.10255, 19.035361], [1.219413, 3.700776, 0.46976], [3.513378, 9.836475, 0.252759], [1.210473, 6.623056, 1.152511], [3.590524, 2.0989, 1.005853], [1.153861, 9.431955, 1.906883], [3.519853, 4.988079, 1.571987], [1.322188, 1.677901, 2.695134], [3.479254, 7.769779, 2.345762], [1.175271, 4.553049, 3.131649], [3.428068, 0.066251, 3.117263], [1.066804, 7.289903, 4.020732], [3.813925, 2.884752, 3.724355], [0.909127, -0.383805, 4.65467], [3.112679, 5.738845, 4.456791], [8.973144, 2.296772, 13.635751], [3.184454, -2.684191, 14.457139], [8.76818, 5.266195, 13.57985], [1.934723, 0.701238, 13.710462], [9.480556, -2.495865, 12.802948], [1.954144, 3.63396, 13.361264], [9.062838, 0.266905, 12.109641], [2.102193, 6.335155, 12.179551], [9.116963, 3.37401, 11.272587], [2.326627, -1.336417, 11.749529], [9.087008, 6.05179, 10.518967], [2.088784, 1.581876, 11.100445], [9.197552, -1.709179, 10.078222], [2.218313, 4.424535, 10.18516], [9.111669, 1.235827, 9.38857], [2.13136, 7.303278, 9.462189], [9.212345, 4.052015, 8.501387], [2.219012, -0.42469, 9.027818], [9.007771, 6.949848, 7.745622], [2.214955, 2.34967, 8.197873], [9.200228, -0.763942, 7.409441], [2.278881, 5.284568, 7.401494], [9.271686, 1.964808, 6.441565], [1.895026, 8.132272, 6.761301], [9.48033, 4.928371, 5.800999], [2.566515, 0.411051, 6.115204], [8.176279, 8.431975, 5.079624], [2.175186, 3.106614, 5.459487], [3.607568, -0.000888, 15.170322], [5.912439, 6.098083, 14.879976], [3.072584, 2.866892, 15.976393], [5.686744, -1.588966, 15.574693], [3.410565, 5.699691, 16.441811], [5.696573, 1.222766, 16.376921], [3.335549, -2.020145, 17.215259], [5.543271, 4.071211, 16.83387], [3.327868, 0.786971, 17.980205], [5.671106, -3.659885, 17.69247], [3.270793, 3.740638, 18.603714], [5.636609, -0.841158, 18.393619], [3.345323, -4.053888, 19.346016], [5.621465, 2.071668, 19.069757], [5.856059, 3.724635, 0.465696], [8.106748, 9.831565, 0.281272], [5.860725, 6.633015, 1.117972], [8.227008, 2.11372, 1.010776], [5.77517, 9.417206, 1.913517], [8.161686, 4.996181, 1.56103], [5.95369, 1.670941, 2.67738], [8.122675, 7.783141, 2.350697], [5.820643, 4.556885, 3.121114], [8.061991, 0.068112, 3.112776], [5.702753, 7.281917, 3.993383], [8.440501, 2.884392, 3.719886], [5.542659, -0.377169, 4.658222], [7.755393, 5.739412, 4.447299], [4.561806, 2.588732, 14.113577], [7.818545, -2.672038, 14.447123], [4.102925, 5.248077, 13.500224], [6.448161, 0.670676, 13.760771], [4.841839, -2.465327, 12.822494], [6.669348, 3.788295, 13.063784], [4.427008, 0.345226, 12.162497], [6.808262, 6.436768, 12.141275], [4.420389, 3.313372, 11.438872], [6.949842, -1.313706, 11.753659], [4.469473, 6.076376, 10.576504], [6.74996, 1.661039, 11.07865], [4.562741, -1.678812, 10.097028], [6.821108, 4.410193, 10.149539], [4.466853, 1.254146, 9.430212], [6.759421, 7.323266, 9.429156], [4.563037, 4.028816, 8.528912], [6.859058, -0.400336, 9.040072], [4.376861, 6.938012, 7.780667], [6.860008, 2.342563, 8.183532], [4.567931, -0.7586, 7.427368], [6.902172, 5.282904, 7.390471], [4.629611, 1.965, 6.464587], [6.511137, 8.133553, 6.745377], [4.839061, 4.929592, 5.800791], [7.204147, 0.415888, 6.104965], [3.555348, 8.430256, 5.085362], [6.800745, 3.10448, 5.44644]]}}, {"cell": "Σ13(31-40) tilt boundary with one Pd", "site": "in place of one Ti, 0.0 Å from site 10, 12 neighbours at 2.62–3.25 Å and the next at 3.99", "energy_from_the_grain_eV": -0.357, "k_mesh": [4, 3, 2], "energy_eV": -284961.460501563, "stress_GPa": [[-2.9307, 0.0175, -0.1237], [0.0175, -0.2094, -0.0662], [-0.1237, -0.0662, -0.5088]], "total_site_moment_bohr_magnetons": 0.0, "start_made_by": "relaxation in the learned potential PET-MAD", "start_angstrom": {"symbols": ["Ti", "Ti", "Ti", "Ti", "Ti", "Ti", "Ti", "Ti", "Ti", "Ti", "Ti", "Ti", "Ti", "Ti", "Ti", "Ti", "Ti", "Ti", "Ti", "Ti", "Ti", "Ti", "Pd", "Ti", "Ti", "Ti", "Ti", "Ti", "Ti", "Ti", "Ti", "Ti", "Ti", "Ti", "Ti", "Ti", "Ti", "Ti", "Ti", "Ti", "Ti", "Ti", "Ti", "Ti", "Ti", "Ti", "Ti", "Ti", "Ti", "Ti", "Ti", "Ti", "Ti", "Ti", "Ti", "Ti", "Ti", "Ti", "Ti", "Ti", "Ti", "Ti", "Ti", "Ti", "Ti", "Ti", "Ti", "Ti", "Ti", "Ti", "Ti", "Ti", "Ti", "Ti", "Ti", "Ti", "Ti", "Ti", "Ti", "Ti", "Ti", "Ti", "Ti", "Ti", "Ti", "Ti", "Ti", "Ti", "Ti", "Ti", "Ti", "Ti", "Ti", "Ti", "Ti", "Ti", "Ti", "Ti", "Ti", "Ti", "Ti", "Ti", "Ti", "Ti", "Ti", "Ti", "Ti", "Ti", "Ti", "Ti", "Ti", "Ti"], "cell": [[9.2738, 0.0, 0.0], [0.0, 10.582654, 0.0], [2.086605, -4.938572, 19.524311]], "positions": [[8.281268, -0.006272, 15.125325], [10.493705, 6.104058, 14.910383], [7.600391, 2.855457, 15.836374], [10.345895, -1.55618, 15.559916], [7.994327, 5.676694, 16.450533], [10.26515, 1.179376, 16.43372], [7.953718, -2.040292, 17.223389], [10.093259, 4.060807, 16.897363], [7.914031, 0.768058, 17.967081], [10.298775, -3.676965, 17.651107], [7.833779, 3.63043, 18.580466], [10.234077, -0.87869, 18.446013], [7.958175, -4.10429, 19.261384], [10.216004, 2.018758, 19.108374], [1.198998, 3.620863, 0.520481], [3.43902, 9.780405, 0.231501], [1.157662, 6.624051, 1.202034], [3.611536, 1.996461, 0.965202], [1.10569, 9.387744, 1.901092], [3.470264, 4.926391, 1.635752], [1.304073, 1.66977, 2.599026], [3.464996, 7.778016, 2.358809], [1.139294, 4.530483, 3.150353], [3.39167, 0.054103, 3.102163], [1.044649, 7.267341, 3.947372], [3.777968, 2.837329, 3.689959], [0.908103, -0.382555, 4.624447], [3.092548, 5.749889, 4.417722], [9.234229, 2.620939, 14.125305], [3.212312, -2.704275, 14.480018], [8.82408, 5.310094, 13.4484], [1.9352, 0.800564, 13.737238], [9.516006, -2.416655, 12.825978], [2.118432, 3.753911, 13.10167], [9.106048, 0.412989, 12.162843], [2.176613, 6.491755, 12.130733], [9.142985, 3.336009, 11.391861], [2.36965, -1.240528, 11.785604], [9.129083, 6.104677, 10.539344], [2.162928, 1.666395, 11.027037], [9.24316, -1.645016, 10.125382], [2.243738, 4.452559, 10.166069], [9.151458, 1.259619, 9.393976], [2.144554, 7.366109, 9.420503], [9.228243, 4.046454, 8.538893], [2.263809, -0.391169, 9.015185], [9.019389, 6.947384, 7.760788], [2.253682, 2.375013, 8.161087], [9.226332, -0.780346, 7.422854], [2.267619, 5.29989, 7.392545], [9.291965, 1.944199, 6.456705], [1.861565, 8.126675, 6.701904], [9.436957, 4.872586, 5.859001], [2.565109, 0.421524, 6.103124], [8.205955, 8.420278, 5.09211], [2.162203, 3.108392, 5.461032], [3.637302, -0.005226, 15.133542], [5.851673, 6.109304, 14.908714], [2.967606, 2.854308, 15.84002], [5.713579, -1.546932, 15.556525], [3.354115, 5.668846, 16.461516], [5.589392, 1.193712, 16.439163], [3.318272, -2.025272, 17.230582], [5.464448, 4.066224, 16.894136], [3.275755, 0.747456, 18.040267], [5.647354, -3.682514, 17.647518], [3.201321, 3.616033, 18.567607], [5.58772, -0.879247, 18.435722], [3.32075, -4.083659, 19.316295], [5.573169, 2.008202, 19.114616], [5.81764, 3.701719, 0.490577], [8.092647, 9.785983, 0.223256], [5.803846, 6.564387, 1.158978], [8.178233, 2.020292, 0.982827], [5.740394, 9.456946, 1.863524], [8.127097, 4.939453, 1.63315], [5.954225, 1.666892, 2.713484], [8.034885, 7.803544, 2.349151], [5.782432, 4.538084, 3.148008], [8.041722, 0.055223, 3.103808], [5.677624, 7.26656, 4.047279], [8.477557, 2.851368, 3.694859], [5.541378, -0.411989, 4.617064], [7.786252, 5.754856, 4.425902], [4.596758, 2.622296, 14.122014], [7.845879, -2.698671, 14.470341], [4.1852, 5.31091, 13.448907], [6.571729, 0.805972, 13.73814], [4.875807, -2.414918, 12.825018], [6.755101, 3.756558, 13.099711], [4.47035, 0.415151, 12.161148], [6.804226, 6.490785, 12.128072], [4.506915, 3.340934, 11.38338], [7.00469, -1.237208, 11.787956], [4.490349, 6.104445, 10.521658], [6.7983, 1.670427, 11.022421], [4.611192, -1.641279, 10.121332], [6.876286, 4.453495, 10.160136], [4.517398, 1.26363, 9.384668], [6.779405, 7.359601, 9.421922], [4.589917, 4.047423, 8.515454], [6.902085, -0.381516, 9.009165], [4.372384, 6.961728, 7.739959], [6.88922, 2.385112, 8.146864], [4.588129, -0.769071, 7.41985], [6.915667, 5.318441, 7.379693], [4.644516, 1.94781, 6.419672], [6.519184, 8.145799, 6.732999], [4.793024, 4.896847, 5.813519], [7.206283, 0.416675, 6.087936], [3.531477, 8.429218, 5.08075], [6.826343, 3.118075, 5.431917]]}, "relaxed_by_dft_angstrom": {"symbols": ["Ti", "Ti", "Ti", "Ti", "Ti", "Ti", "Ti", "Ti", "Ti", "Ti", "Ti", "Ti", "Ti", "Ti", "Ti", "Ti", "Ti", "Ti", "Ti", "Ti", "Ti", "Ti", "Pd", "Ti", "Ti", "Ti", "Ti", "Ti", "Ti", "Ti", "Ti", "Ti", "Ti", "Ti", "Ti", "Ti", "Ti", "Ti", "Ti", "Ti", "Ti", "Ti", "Ti", "Ti", "Ti", "Ti", "Ti", "Ti", "Ti", "Ti", "Ti", "Ti", "Ti", "Ti", "Ti", "Ti", "Ti", "Ti", "Ti", "Ti", "Ti", "Ti", "Ti", "Ti", "Ti", "Ti", "Ti", "Ti", "Ti", "Ti", "Ti", "Ti", "Ti", "Ti", "Ti", "Ti", "Ti", "Ti", "Ti", "Ti", "Ti", "Ti", "Ti", "Ti", "Ti", "Ti", "Ti", "Ti", "Ti", "Ti", "Ti", "Ti", "Ti", "Ti", "Ti", "Ti", "Ti", "Ti", "Ti", "Ti", "Ti", "Ti", "Ti", "Ti", "Ti", "Ti", "Ti", "Ti", "Ti", "Ti", "Ti", "Ti"], "cell": [[9.2738, 0.0, 0.0], [0.0, 10.582654, 0.0], [2.086605, -4.938572, 19.524311]], "positions": [[8.279419, -0.006962, 15.127141], [10.497904, 6.102559, 14.90749], [7.599855, 2.852929, 15.844006], [10.340395, -1.560212, 15.550413], [7.994222, 5.678785, 16.447434], [10.264031, 1.180037, 16.439356], [7.950699, -2.037666, 17.225733], [10.092211, 4.058816, 16.889613], [7.914221, 0.77249, 17.97418], [10.297303, -3.683554, 17.651458], [7.841208, 3.651211, 18.58553], [10.229287, -0.874188, 18.419249], [7.95305, -4.100539, 19.280805], [10.211837, 2.036421, 19.105486], [1.182697, 3.601982, 0.488394], [3.436311, 9.788992, 0.239405], [1.168137, 6.653486, 1.188167], [3.609203, 2.025138, 0.964724], [1.104102, 9.404498, 1.902138], [3.458446, 4.940452, 1.633196], [1.331714, 1.69667, 2.605926], [3.472325, 7.795515, 2.369314], [1.156509, 4.519924, 3.124801], [3.410115, 0.044475, 3.085429], [1.028199, 7.222986, 3.932281], [3.806174, 2.817204, 3.715205], [0.924184, -0.371947, 4.617106], [3.094046, 5.70891, 4.437958], [9.233915, 2.619541, 14.127363], [3.212893, -2.70523, 14.475413], [8.825551, 5.308328, 13.448317], [1.936655, 0.807037, 13.738219], [9.51246, -2.420243, 12.823342], [2.120117, 3.759015, 13.105443], [9.109022, 0.414425, 12.162977], [2.171472, 6.490978, 12.125853], [9.147256, 3.337078, 11.393199], [2.367559, -1.238096, 11.786028], [9.12924, 6.103058, 10.532168], [2.166251, 1.66904, 11.022178], [9.244681, -1.647668, 10.123515], [2.244866, 4.457278, 10.156696], [9.153175, 1.259474, 9.390279], [2.143202, 7.363876, 9.413978], [9.236334, 4.043243, 8.531353], [2.261184, -0.388948, 9.011016], [9.019682, 6.941756, 7.756406], [2.257286, 2.372565, 8.155324], [9.228299, -0.777909, 7.420385], [2.257231, 5.290158, 7.370949], [9.298985, 1.948689, 6.451728], [1.84128, 8.123188, 6.683264], [9.421952, 4.867732, 5.824996], [2.578384, 0.413551, 6.086395], [8.202331, 8.433038, 5.084388], [2.153707, 3.111228, 5.419668], [3.630257, -0.014497, 15.140738], [5.855452, 6.107964, 14.910503], [2.971541, 2.856286, 15.851307], [5.713698, -1.553384, 15.547559], [3.352329, 5.669915, 16.458334], [5.592942, 1.183348, 16.44273], [3.318987, -2.023914, 17.209997], [5.467027, 4.063799, 16.89337], [3.272748, 0.756213, 18.052551], [5.64523, -3.686476, 17.651908], [3.198374, 3.647641, 18.55653], [5.588367, -0.868608, 18.420802], [3.312294, -4.083176, 19.310971], [5.58072, 2.035563, 19.099619], [5.813413, 3.709304, 0.497041], [8.095024, 9.797782, 0.237887], [5.806219, 6.562175, 1.174975], [8.161968, 2.027641, 0.985179], [5.750246, 9.446963, 1.875227], [8.140847, 4.945606, 1.628148], [5.969105, 1.667533, 2.722871], [8.033094, 7.802258, 2.353147], [5.788144, 4.52398, 3.130985], [8.055582, 0.064931, 3.118651], [5.655146, 7.252295, 4.05921], [8.477338, 2.880849, 3.719098], [5.546622, -0.43068, 4.62374], [7.740785, 5.767109, 4.450751], [4.59434, 2.617323, 14.126857], [7.84668, -2.700077, 14.469762], [4.189925, 5.308386, 13.445408], [6.571714, 0.805739, 13.741112], [4.874762, -2.421188, 12.822417], [6.756124, 3.757025, 13.106509], [4.472899, 0.41367, 12.167018], [6.805726, 6.489615, 12.13071], [4.504959, 3.337443, 11.390947], [7.005027, -1.235625, 11.788286], [4.490825, 6.104044, 10.530649], [6.800594, 1.673891, 11.022561], [4.609592, -1.6415, 10.122074], [6.880332, 4.452649, 10.165385], [4.518272, 1.257577, 9.388735], [6.776674, 7.361184, 9.428074], [4.597984, 4.047444, 8.522658], [6.900822, -0.383683, 9.012226], [4.367884, 6.953346, 7.743724], [6.885959, 2.382329, 8.151416], [4.586099, -0.780883, 7.43108], [6.905768, 5.307393, 7.398009], [4.651914, 1.94488, 6.422949], [6.518091, 8.137155, 6.743535], [4.790793, 4.899061, 5.836101], [7.205363, 0.406855, 6.099476], [3.524109, 8.411659, 5.105753], [6.819027, 3.095761, 5.427179]]}}, {"cell": "Σ13(31-40) tilt boundary with one Pd", "site": "in place of one Ti, 0.3 Å from site 3, 3 neighbours at 2.40–2.59 Å and the next at 2.76", "energy_from_the_grain_eV": -0.263, "k_mesh": [4, 3, 2], "energy_eV": -284961.3719399333, "stress_GPa": [[-3.0738, 0.0195, -0.1251], [0.0195, -0.0688, 0.1194], [-0.1251, 0.1194, -0.8537]], "total_site_moment_bohr_magnetons": 0.0, "start_made_by": "relaxation in the learned potential PET-MAD", "start_angstrom": {"symbols": ["Ti", "Ti", "Ti", "Ti", "Ti", "Ti", "Ti", "Ti", "Ti", "Ti", "Ti", "Ti", "Ti", "Ti", "Ti", "Ti", "Ti", "Ti", "Ti", "Ti", "Ti", "Ti", "Ti", "Ti", "Ti", "Ti", "Ti", "Ti", "Ti", "Ti", "Ti", "Ti", "Ti", "Ti", "Ti", "Ti", "Ti", "Ti", "Ti", "Ti", "Ti", "Ti", "Ti", "Ti", "Ti", "Ti", "Ti", "Ti", "Ti", "Ti", "Ti", "Ti", "Ti", "Ti", "Ti", "Ti", "Ti", "Ti", "Ti", "Ti", "Ti", "Ti", "Ti", "Ti", "Ti", "Ti", "Ti", "Ti", "Ti", "Ti", "Ti", "Ti", "Ti", "Ti", "Ti", "Ti", "Ti", "Ti", "Ti", "Ti", "Ti", "Ti", "Ti", "Ti", "Ti", "Ti", "Pd", "Ti", "Ti", "Ti", "Ti", "Ti", "Ti", "Ti", "Ti", "Ti", "Ti", "Ti", "Ti", "Ti", "Ti", "Ti", "Ti", "Ti", "Ti", "Ti", "Ti", "Ti", "Ti", "Ti", "Ti", "Ti"], "cell": [[9.2738, 0.0, 0.0], [0.0, 10.582654, 0.0], [2.086605, -4.938572, 19.524311]], "positions": [[8.210446, -0.011957, 15.140322], [10.338999, 6.278329, 15.043323], [7.541939, 2.855664, 15.820647], [10.344163, -1.447466, 15.490708], [7.897985, 5.648705, 16.449722], [10.20706, 1.203022, 16.445239], [7.944227, -2.067026, 17.185007], [10.080934, 4.081587, 16.845653], [7.882445, 0.746635, 18.00224], [10.242594, -3.741316, 17.727468], [7.843808, 3.619556, 18.573328], [10.196647, -0.891006, 18.406331], [7.902916, -4.110054, 19.299987], [10.207581, 2.006815, 19.094739], [1.157185, 3.634425, 0.456391], [3.435783, 9.76026, 0.270144], [1.15982, 6.563864, 1.176038], [3.542868, 2.035553, 1.002995], [1.109772, 9.386155, 1.908441], [3.475066, 4.916487, 1.545221], [1.303376, 1.627123, 2.67762], [3.441096, 7.725879, 2.365053], [1.161744, 4.499762, 3.139444], [3.409356, 0.0208, 3.116454], [1.059615, 7.254107, 4.032915], [3.801271, 2.836945, 3.719887], [0.917437, -0.410612, 4.656222], [3.147412, 5.707439, 4.421359], [9.229744, 2.65571, 14.125168], [3.181844, -2.701269, 14.429442], [8.819783, 5.326779, 13.473477], [1.964645, 0.92707, 13.722721], [9.460602, -2.376416, 12.84447], [2.186452, 3.961092, 13.340135], [9.100164, 0.45574, 12.195463], [2.088305, 6.561208, 12.120167], [9.243941, 3.408378, 11.454056], [2.364315, -1.184423, 11.829461], [9.144395, 6.128126, 10.490401], [2.186853, 1.736087, 11.061285], [9.269413, -1.627559, 10.162686], [2.285332, 4.520936, 10.197442], [9.191389, 1.287818, 9.411278], [2.172925, 7.386051, 9.43854], [9.276611, 4.035572, 8.544048], [2.284144, -0.354992, 9.04658], [9.046592, 6.95719, 7.751269], [2.281453, 2.396791, 8.18303], [9.248862, -0.78054, 7.446793], [2.311034, 5.31618, 7.400352], [9.294399, 1.942174, 6.469839], [1.898965, 8.143069, 6.740878], [9.474785, 4.888935, 5.833032], [2.580011, 0.404918, 6.121864], [8.198851, 8.404974, 5.100169], [2.176365, 3.089678, 5.447043], [3.651264, -0.019601, 15.096074], [5.71284, 5.965085, 14.837504], [2.993534, 2.775234, 15.923535], [5.657091, -1.645118, 15.545936], [3.279751, 5.608625, 16.440497], [5.597775, 1.150261, 16.415396], [3.240726, -2.088182, 17.155582], [5.45741, 4.060251, 17.002519], [3.254474, 0.711026, 17.988636], [5.592487, -3.700818, 17.602852], [3.159335, 3.646677, 18.596645], [5.558342, -0.945488, 18.378719], [3.304947, -4.114264, 19.28969], [5.555553, 2.020691, 19.095137], [5.801846, 3.641308, 0.463692], [8.065692, 9.782075, 0.28606], [5.801789, 6.574852, 1.16568], [8.181051, 2.018346, 1.001287], [5.743677, 9.382489, 1.907402], [8.112459, 4.914347, 1.582512], [5.940828, 1.629624, 2.677422], [8.081452, 7.737673, 2.364181], [5.779512, 4.509447, 3.141044], [8.045122, 0.019964, 3.128993], [5.699559, 7.257486, 4.026726], [8.44531, 2.836357, 3.721851], [5.54994, -0.410137, 4.649681], [7.784015, 5.709689, 4.426149], [4.562987, 2.690005, 14.177141], [7.770414, -2.734828, 14.459028], [4.337683, 5.338921, 12.914058], [6.515639, 0.819673, 13.750464], [4.841841, -2.322644, 12.783829], [6.81206, 3.702605, 13.057334], [4.482254, 0.478458, 12.12059], [6.86796, 6.538527, 12.088793], [4.580317, 3.311131, 11.316473], [6.991888, -1.201498, 11.79647], [4.527794, 6.116791, 10.478315], [6.862539, 1.699478, 11.004956], [4.628122, -1.625852, 10.120006], [6.945202, 4.457741, 10.137457], [4.547574, 1.26016, 9.388478], [6.81663, 7.384546, 9.415099], [4.627032, 4.047512, 8.526487], [6.931951, -0.370895, 9.012066], [4.409441, 6.955208, 7.762841], [6.913255, 2.389466, 8.149499], [4.59876, -0.781401, 7.427123], [6.952655, 5.306625, 7.394327], [4.654135, 1.941407, 6.448022], [6.532441, 8.137339, 6.730315], [4.835326, 4.892218, 5.827868], [7.218694, 0.400435, 6.116417], [3.556943, 8.403583, 5.09628], [6.813506, 3.083016, 5.432034]]}, "relaxed_by_dft_angstrom": {"symbols": ["Ti", "Ti", "Ti", "Ti", "Ti", "Ti", "Ti", "Ti", "Ti", "Ti", "Ti", "Ti", "Ti", "Ti", "Ti", "Ti", "Ti", "Ti", "Ti", "Ti", "Ti", "Ti", "Ti", "Ti", "Ti", "Ti", "Ti", "Ti", "Ti", "Ti", "Ti", "Ti", "Ti", "Ti", "Ti", "Ti", "Ti", "Ti", "Ti", "Ti", "Ti", "Ti", "Ti", "Ti", "Ti", "Ti", "Ti", "Ti", "Ti", "Ti", "Ti", "Ti", "Ti", "Ti", "Ti", "Ti", "Ti", "Ti", "Ti", "Ti", "Ti", "Ti", "Ti", "Ti", "Ti", "Ti", "Ti", "Ti", "Ti", "Ti", "Ti", "Ti", "Ti", "Ti", "Ti", "Ti", "Ti", "Ti", "Ti", "Ti", "Ti", "Ti", "Ti", "Ti", "Ti", "Ti", "Pd", "Ti", "Ti", "Ti", "Ti", "Ti", "Ti", "Ti", "Ti", "Ti", "Ti", "Ti", "Ti", "Ti", "Ti", "Ti", "Ti", "Ti", "Ti", "Ti", "Ti", "Ti", "Ti", "Ti", "Ti", "Ti"], "cell": [[9.2738, 0.0, 0.0], [0.0, 10.582654, 0.0], [2.086605, -4.938572, 19.524311]], "positions": [[8.265945, -0.001062, 15.116649], [10.469566, 6.157613, 14.938768], [7.561933, 2.850476, 15.835623], [10.350145, -1.513862, 15.525013], [7.972422, 5.653199, 16.421768], [10.236356, 1.201887, 16.433511], [7.956997, -2.057163, 17.185884], [10.089378, 4.069018, 16.872164], [7.910065, 0.749764, 17.992468], [10.274325, -3.717806, 17.66495], [7.851407, 3.634566, 18.57866], [10.219991, -0.897705, 18.394624], [7.92903, -4.113573, 19.284777], [10.216737, 2.020077, 19.10467], [1.169594, 3.634575, 0.462042], [3.437724, 9.764508, 0.276408], [1.169254, 6.564434, 1.174393], [3.557346, 2.033764, 0.990418], [1.098723, 9.372457, 1.907449], [3.477598, 4.913917, 1.558163], [1.291822, 1.61881, 2.652512], [3.43945, 7.731151, 2.370817], [1.149926, 4.496174, 3.138256], [3.400165, 0.016366, 3.109201], [1.052494, 7.250884, 4.039132], [3.785816, 2.829892, 3.713381], [0.909751, -0.410236, 4.647892], [3.142224, 5.702117, 4.410291], [9.247121, 2.666612, 14.141801], [3.21289, -2.645064, 14.420597], [8.821801, 5.326951, 13.423613], [1.946098, 0.866818, 13.738273], [9.504982, -2.376547, 12.845047], [2.099161, 3.850715, 13.131812], [9.117661, 0.451227, 12.169425], [2.103302, 6.583122, 12.104641], [9.156981, 3.36146, 11.393358], [2.382064, -1.187607, 11.829815], [9.131333, 6.121266, 10.506659], [2.178407, 1.72546, 11.043701], [9.272024, -1.635508, 10.141589], [2.234382, 4.492198, 10.179217], [9.175283, 1.276909, 9.390727], [2.15957, 7.371888, 9.415272], [9.25492, 4.046338, 8.516381], [2.280339, -0.361947, 9.03775], [9.035943, 6.95649, 7.754426], [2.266474, 2.397763, 8.163285], [9.241333, -0.782685, 7.434433], [2.299948, 5.315397, 7.380595], [9.283609, 1.941203, 6.452608], [1.899874, 8.138589, 6.742078], [9.45866, 4.889736, 5.827171], [2.57342, 0.399562, 6.125065], [8.190364, 8.398668, 5.102299], [2.162574, 3.075967, 5.432122], [3.657656, 0.014269, 15.119048], [5.787414, 6.00287, 14.854384], [2.975173, 2.817726, 15.885705], [5.69768, -1.597705, 15.538826], [3.34176, 5.623939, 16.449557], [5.606228, 1.168698, 16.429942], [3.293235, -2.074387, 17.165807], [5.481995, 4.073489, 16.969542], [3.269052, 0.7338, 17.995997], [5.637151, -3.702124, 17.620549], [3.179689, 3.635686, 18.577829], [5.577244, -0.915435, 18.389903], [3.317223, -4.111422, 19.289515], [5.576561, 2.022473, 19.094525], [5.811172, 3.646428, 0.461171], [8.078516, 9.786275, 0.273045], [5.803297, 6.567159, 1.171115], [8.186119, 2.024564, 0.982658], [5.743745, 9.377811, 1.901941], [8.116624, 4.916257, 1.568327], [5.931067, 1.62412, 2.66078], [8.073655, 7.730114, 2.366916], [5.779521, 4.499995, 3.140572], [8.033437, 0.018026, 3.125691], [5.689354, 7.25463, 4.036555], [8.425534, 2.833306, 3.708251], [5.53476, -0.406026, 4.650436], [7.775653, 5.703552, 4.415393], [4.552491, 2.723173, 14.217249], [7.823357, -2.70961, 14.445808], [4.12182, 5.412708, 13.225954], [6.5469, 0.834089, 13.740465], [4.884018, -2.328027, 12.846311], [6.749329, 3.733703, 13.106241], [4.48629, 0.495835, 12.168506], [6.833466, 6.496896, 12.11652], [4.554929, 3.366156, 11.381894], [7.018307, -1.216338, 11.7914], [4.505971, 6.105097, 10.580497], [6.832534, 1.671673, 10.998849], [4.622047, -1.632197, 10.157695], [6.907873, 4.478319, 10.13234], [4.526636, 1.281075, 9.403016], [6.789839, 7.380926, 9.430743], [4.602985, 4.065873, 8.546043], [6.916167, -0.376176, 9.016774], [4.408787, 6.945653, 7.788911], [6.895326, 2.392768, 8.153229], [4.589584, -0.779971, 7.439062], [6.938514, 5.311591, 7.374098], [4.644074, 1.952307, 6.457373], [6.522103, 8.139294, 6.743374], [4.814444, 4.887057, 5.840243], [7.208476, 0.395305, 6.119163], [3.55488, 8.397724, 5.104227], [6.800183, 3.072363, 5.423543]]}}, {"cell": "Σ13(31-40) tilt boundary with one Pd", "site": "interstitial, 12 neighbours at 2.54–3.33 Å and the next at 3.74", "energy_from_the_grain_eV": 0.031, "k_mesh": [4, 3, 2], "energy_eV": -287465.37212658045, "stress_GPa": [[-3.6728, 0.0262, -0.375], [0.0262, -1.3622, -0.1184], [-0.375, -0.1184, -2.1636]], "total_site_moment_bohr_magnetons": 0.0, "start_made_by": "relaxation in the learned potential PET-MAD", "start_angstrom": {"symbols": ["Ti", "Ti", "Ti", "Ti", "Ti", "Ti", "Ti", "Ti", "Ti", "Ti", "Ti", "Ti", "Ti", "Ti", "Ti", "Ti", "Ti", "Ti", "Ti", "Ti", "Ti", "Ti", "Ti", "Ti", "Ti", "Ti", "Ti", "Ti", "Ti", "Ti", "Ti", "Ti", "Ti", "Ti", "Ti", "Ti", "Ti", "Ti", "Ti", "Ti", "Ti", "Ti", "Ti", "Ti", "Ti", "Ti", "Ti", "Ti", "Ti", "Ti", "Ti", "Ti", "Ti", "Ti", "Ti", "Ti", "Ti", "Ti", "Ti", "Ti", "Ti", "Ti", "Ti", "Ti", "Ti", "Ti", "Ti", "Ti", "Ti", "Ti", "Ti", "Ti", "Ti", "Ti", "Ti", "Ti", "Ti", "Ti", "Ti", "Ti", "Ti", "Ti", "Ti", "Ti", "Ti", "Ti", "Ti", "Ti", "Ti", "Ti", "Ti", "Ti", "Ti", "Ti", "Ti", "Ti", "Ti", "Ti", "Ti", "Ti", "Ti", "Ti", "Ti", "Ti", "Ti", "Ti", "Ti", "Ti", "Ti", "Ti", "Ti", "Ti", "Pd"], "cell": [[9.2738, 0.0, 0.0], [0.0, 10.582654, 0.0], [2.086605, -4.938572, 19.524311]], "positions": [[8.176868, 0.004873, 15.101528], [10.324075, 6.532404, 14.957682], [7.805609, 2.96038, 15.758675], [10.313277, -1.347181, 15.509276], [8.036193, 5.670159, 16.442203], [10.196805, 1.337305, 16.388402], [7.964128, -2.067965, 17.138387], [10.224212, 4.090524, 17.376735], [7.948249, 0.804736, 17.93177], [10.279066, -3.635498, 17.744871], [7.844906, 3.629419, 18.592317], [10.215544, -0.847049, 18.387659], [7.966548, -4.10092, 19.270157], [10.288723, 2.025452, 19.146425], [1.173315, 3.623668, 0.448942], [3.508537, 9.817861, 0.313957], [1.196073, 6.52026, 1.212534], [3.56254, 2.050823, 0.97855], [1.137178, 9.371012, 1.964235], [3.491437, 4.915017, 1.535805], [1.287281, 1.593402, 2.665612], [3.452308, 7.724724, 2.331713], [1.156048, 4.45184, 3.116173], [3.406414, 0.022308, 3.141943], [1.044109, 7.212184, 4.036796], [3.791109, 2.826788, 3.690475], [0.902156, -0.444956, 4.64798], [3.128527, 5.685123, 4.37077], [10.396968, 3.878771, 14.883057], [3.149375, -2.611052, 14.439769], [8.798984, 5.406978, 13.317651], [1.835563, 0.899834, 13.708407], [9.444648, -2.361242, 12.796072], [2.119633, 3.649052, 12.612467], [9.058115, 0.326429, 11.998691], [2.03667, 6.483276, 12.154192], [9.083099, 3.316104, 11.142573], [2.30406, -1.226867, 11.778422], [9.080345, 6.073778, 10.4701], [2.119607, 1.611293, 10.901548], [9.197971, -1.710602, 10.076919], [2.208043, 4.425364, 10.022288], [9.105005, 1.203691, 9.293078], [2.11818, 7.327768, 9.402768], [9.189076, 4.027162, 8.434539], [2.227749, -0.437312, 8.967996], [9.000552, 6.905083, 7.732536], [2.218872, 2.353697, 8.099476], [9.202357, -0.837941, 7.381809], [2.269808, 5.278556, 7.304696], [9.254703, 1.900712, 6.394765], [1.869391, 8.096925, 6.722443], [9.44115, 4.863775, 5.779277], [2.547811, 0.362306, 6.11296], [8.15882, 8.361106, 5.085812], [2.154464, 3.037447, 5.396047], [3.621859, 0.043587, 15.1455], [5.787966, 6.110219, 14.911552], [3.191809, 2.707845, 16.296455], [5.654111, -1.556555, 15.549514], [3.288561, 5.626698, 16.468567], [5.666258, 1.239962, 16.357438], [3.280948, -2.106029, 17.190418], [5.586552, 4.124454, 16.894435], [3.300455, 0.651742, 17.998204], [5.649347, -3.704944, 17.651895], [3.328558, 3.69815, 18.765863], [5.611154, -0.901093, 18.361019], [3.314541, -4.114185, 19.318123], [5.590475, 2.011959, 19.062677], [5.824053, 3.661508, 0.42349], [8.09646, 9.792718, 0.403393], [5.819228, 6.556106, 1.147005], [8.186665, 2.05434, 1.020663], [5.758047, 9.365699, 1.939448], [8.124635, 4.916671, 1.577678], [5.917026, 1.594518, 2.647785], [8.089892, 7.730703, 2.38248], [5.782487, 4.47032, 3.108297], [8.029602, 0.018442, 3.169908], [5.675564, 7.220799, 4.010621], [8.418899, 2.822545, 3.705365], [5.530486, -0.437232, 4.651908], [7.759023, 5.682646, 4.389862], [4.427429, 2.643911, 14.104413], [7.745284, -2.667963, 14.414318], [4.005982, 5.307138, 13.515035], [6.404772, 0.732486, 13.703639], [4.793586, -2.427778, 12.807847], [6.600802, 3.834917, 13.095848], [4.38131, 0.42293, 12.152851], [6.731897, 6.488648, 12.085497], [4.507419, 3.286098, 11.313073], [6.913242, -1.256161, 11.729365], [4.403485, 6.056215, 10.611222], [6.753304, 1.642617, 11.003896], [4.554327, -1.66132, 10.113834], [6.81982, 4.471951, 10.115383], [4.501322, 1.214857, 9.338449], [6.707053, 7.306522, 9.400599], [4.569132, 4.032942, 8.481457], [6.870559, -0.428392, 8.994968], [4.36569, 6.889073, 7.767353], [6.848546, 2.361176, 8.156596], [4.564055, -0.837902, 7.409818], [6.903862, 5.282091, 7.313079], [4.621845, 1.911317, 6.421287], [6.489564, 8.095754, 6.727597], [4.79929, 4.865754, 5.790914], [7.170794, 0.372195, 6.135346], [3.531145, 8.365828, 5.072809], [6.786778, 3.048221, 5.416675], [8.789387, 2.396837, 13.522766]]}, "relaxed_by_dft_angstrom": {"symbols": ["Ti", "Ti", "Ti", "Ti", "Ti", "Ti", "Ti", "Ti", "Ti", "Ti", "Ti", "Ti", "Ti", "Ti", "Ti", "Ti", "Ti", "Ti", "Ti", "Ti", "Ti", "Ti", "Ti", "Ti", "Ti", "Ti", "Ti", "Ti", "Ti", "Ti", "Ti", "Ti", "Ti", "Ti", "Ti", "Ti", "Ti", "Ti", "Ti", "Ti", "Ti", "Ti", "Ti", "Ti", "Ti", "Ti", "Ti", "Ti", "Ti", "Ti", "Ti", "Ti", "Ti", "Ti", "Ti", "Ti", "Ti", "Ti", "Ti", "Ti", "Ti", "Ti", "Ti", "Ti", "Ti", "Ti", "Ti", "Ti", "Ti", "Ti", "Ti", "Ti", "Ti", "Ti", "Ti", "Ti", "Ti", "Ti", "Ti", "Ti", "Ti", "Ti", "Ti", "Ti", "Ti", "Ti", "Ti", "Ti", "Ti", "Ti", "Ti", "Ti", "Ti", "Ti", "Ti", "Ti", "Ti", "Ti", "Ti", "Ti", "Ti", "Ti", "Ti", "Ti", "Ti", "Ti", "Ti", "Ti", "Ti", "Ti", "Ti", "Ti", "Pd"], "cell": [[9.2738, 0.0, 0.0], [0.0, 10.582654, 0.0], [2.086605, -4.938572, 19.524311]], "positions": [[8.180046, 0.048288, 15.09442], [10.345169, 6.595224, 14.929674], [7.769152, 2.947119, 15.771989], [10.311034, -1.311587, 15.499624], [8.069946, 5.64687, 16.367907], [10.231642, 1.354218, 16.381318], [7.981319, -2.056088, 17.140551], [10.180981, 4.080562, 17.301056], [7.965317, 0.808817, 17.940761], [10.280272, -3.643928, 17.742973], [7.828185, 3.645489, 18.612987], [10.222394, -0.828566, 18.39504], [7.962058, -4.111943, 19.284993], [10.272408, 2.04396, 19.161778], [1.177459, 3.63418, 0.458396], [3.486712, 9.816153, 0.32], [1.201814, 6.539347, 1.216863], [3.574774, 2.055247, 0.976768], [1.12352, 9.380118, 1.960728], [3.498022, 4.908258, 1.536669], [1.296604, 1.605879, 2.657853], [3.448132, 7.73269, 2.348344], [1.158255, 4.472642, 3.121424], [3.404593, 0.028771, 3.140403], [1.048798, 7.227589, 4.06676], [3.792503, 2.825235, 3.687917], [0.904966, -0.440354, 4.642622], [3.139988, 5.68089, 4.362317], [10.322321, 3.902595, 14.892535], [3.147799, -2.558595, 14.435504], [8.747921, 5.441251, 13.363637], [1.862047, 0.908709, 13.698288], [9.456334, -2.38077, 12.785741], [2.168724, 3.67893, 12.644899], [9.050691, 0.295129, 12.018808], [2.05616, 6.442438, 12.182556], [9.088181, 3.327067, 11.192174], [2.296994, -1.251228, 11.774824], [9.097784, 6.051525, 10.477572], [2.111891, 1.605739, 10.909646], [9.179055, -1.721104, 10.048984], [2.221797, 4.387872, 10.019188], [9.097767, 1.212681, 9.291534], [2.12855, 7.318841, 9.432048], [9.199584, 4.019603, 8.420221], [2.211192, -0.439235, 8.980199], [9.005194, 6.907227, 7.753614], [2.217084, 2.331639, 8.076901], [9.189983, -0.818167, 7.374007], [2.271921, 5.291767, 7.29959], [9.25181, 1.909968, 6.371787], [1.888039, 8.101584, 6.756341], [9.437581, 4.873056, 5.784968], [2.546516, 0.354135, 6.097542], [8.15757, 8.351765, 5.103294], [2.156363, 3.035528, 5.393213], [3.620849, 0.068106, 15.160051], [5.815503, 6.090819, 14.899592], [3.15444, 2.75515, 16.137885], [5.653506, -1.567229, 15.571109], [3.303574, 5.640982, 16.476392], [5.658718, 1.244808, 16.372125], [3.277467, -2.096398, 17.194873], [5.540741, 4.118521, 16.894466], [3.300801, 0.701357, 18.00209], [5.672478, -3.702572, 17.635652], [3.312834, 3.672248, 18.720249], [5.614756, -0.902692, 18.363233], [3.329514, -4.112177, 19.314448], [5.597251, 2.00981, 19.070439], [5.837883, 3.650569, 0.428945], [8.089785, 9.799477, 0.400162], [5.822038, 6.559766, 1.164506], [8.202733, 2.051268, 1.019537], [5.744637, 9.363688, 1.948778], [8.124002, 4.926189, 1.575574], [5.922223, 1.597714, 2.637141], [8.088506, 7.733184, 2.405768], [5.788444, 4.471247, 3.11438], [8.028156, 0.030224, 3.180302], [5.67888, 7.215829, 4.028868], [8.415221, 2.830428, 3.691302], [5.529558, -0.436323, 4.648187], [7.764038, 5.675978, 4.394038], [4.523006, 2.633309, 14.092872], [7.715107, -2.632404, 14.405502], [3.930294, 5.306856, 13.609286], [6.420749, 0.715525, 13.707219], [4.799248, -2.44403, 12.800803], [6.608964, 3.837988, 13.095389], [4.369219, 0.402529, 12.141898], [6.734855, 6.459418, 12.082198], [4.523451, 3.268786, 11.302398], [6.901068, -1.282974, 11.706609], [4.399277, 6.017715, 10.620476], [6.761974, 1.617042, 11.009498], [4.532514, -1.681954, 10.105729], [6.831106, 4.458453, 10.084105], [4.484435, 1.216934, 9.339131], [6.705423, 7.302605, 9.419488], [4.572689, 4.016585, 8.458518], [6.849745, -0.431775, 8.985654], [4.369486, 6.879154, 7.798271], [6.848892, 2.351531, 8.14347], [4.541655, -0.834135, 7.403257], [6.907921, 5.282879, 7.310324], [4.623913, 1.902435, 6.409179], [6.496629, 8.09459, 6.751984], [4.791963, 4.865496, 5.796297], [7.163425, 0.363351, 6.126816], [3.540244, 8.352706, 5.082207], [6.779137, 3.037681, 5.409184], [8.820758, 2.331044, 13.52782]]}}, {"cell": "clean (10-11) twin boundary", "k_mesh": [4, 6, 1], "energy_eV": -210366.14538684112, "stress_GPa": [[1.9174, 0.0083, -0.1148], [0.0083, -0.379, 0.297], [-0.1148, 0.297, -0.4918]], "total_site_moment_bohr_magnetons": 0.0, "start_made_by": "relaxation in the learned potential PET-MAD", "start_angstrom": {"symbols": ["Ti", "Ti", "Ti", "Ti", "Ti", "Ti", "Ti", "Ti", "Ti", "Ti", "Ti", "Ti", "Ti", "Ti", "Ti", "Ti", "Ti", "Ti", "Ti", "Ti", "Ti", "Ti", "Ti", "Ti", "Ti", "Ti", "Ti", "Ti", "Ti", "Ti", "Ti", "Ti", "Ti", "Ti", "Ti", "Ti", "Ti", "Ti", "Ti", "Ti", "Ti", "Ti", "Ti", "Ti", "Ti", "Ti", "Ti", "Ti", "Ti", "Ti", "Ti", "Ti", "Ti", "Ti", "Ti", "Ti", "Ti", "Ti", "Ti", "Ti", "Ti", "Ti", "Ti", "Ti", "Ti", "Ti", "Ti", "Ti", "Ti", "Ti", "Ti", "Ti", "Ti", "Ti", "Ti", "Ti", "Ti", "Ti", "Ti", "Ti", "Ti", "Ti", "Ti", "Ti"], "cell": [[8.8053, -0.0, 0.0], [-1.46755, 5.287906, 0.0], [-0.073378, 0.969449, 31.313173]], "positions": [[3.486124, 5.436102, 23.640529], [3.490704, 1.723911, 25.576501], [2.013436, 4.234139, 25.853377], [0.542851, 2.951038, 27.968863], [3.483304, 5.728514, 27.950425], [2.016021, 4.259084, 30.094539], [0.551189, 1.717879, 30.318815], [3.560421, 4.540173, 1.024664], [2.095589, 1.998968, 1.24894], [0.628306, 0.529538, 3.393053], [3.568759, 3.307015, 3.374616], [2.098174, 2.023913, 5.490102], [3.556006, 4.534141, 5.766978], [0.625486, 0.82195, 7.702949], [2.029194, 2.969499, 23.308551], [0.556047, 1.35005, 21.420337], [3.504996, 4.187497, 21.060325], [2.030999, 2.549173, 19.199311], [2.048123, 5.394744, 18.825165], [3.50841, 3.748591, 16.974285], [2.059592, 1.309107, 16.595718], [2.052018, 4.948945, 14.74776], [0.6032, 2.509461, 14.369194], [2.063487, 0.863308, 12.518314], [2.080611, 3.708879, 12.144168], [0.606614, 2.070555, 10.283154], [3.555563, 4.908002, 9.923141], [2.082416, 3.288553, 8.034928], [6.421224, 5.436102, 23.640529], [6.425804, 1.723911, 25.576501], [4.948536, 4.234139, 25.853377], [3.477951, 2.951038, 27.968863], [6.418404, 5.728514, 27.950425], [4.951121, 4.259084, 30.094539], [3.486289, 1.717879, 30.318815], [6.495521, 4.540173, 1.024664], [5.030689, 1.998968, 1.24894], [3.563406, 0.529538, 3.393053], [6.503859, 3.307015, 3.374616], [5.033274, 2.023913, 5.490102], [6.491106, 4.534141, 5.766978], [3.560586, 0.82195, 7.702949], [4.964294, 2.969499, 23.308551], [3.491147, 1.35005, 21.420337], [6.440096, 4.187497, 21.060325], [4.966099, 2.549173, 19.199311], [4.983223, 5.394744, 18.825165], [6.44351, 3.748591, 16.974285], [4.994692, 1.309107, 16.595718], [4.987118, 4.948945, 14.74776], [3.5383, 2.509461, 14.369194], [4.998587, 0.863308, 12.518314], [5.015711, 3.708879, 12.144168], [3.541714, 2.070555, 10.283154], [6.490663, 4.908002, 9.923141], [5.017516, 3.288553, 8.034928], [0.551024, 5.436102, 23.640529], [0.555604, 1.723911, 25.576501], [-0.921664, 4.234139, 25.853377], [6.413051, 2.951038, 27.968863], [0.548204, 5.728514, 27.950425], [-0.919079, 4.259084, 30.094539], [6.421389, 1.717879, 30.318815], [0.625321, 4.540173, 1.024664], [7.965789, 1.998968, 1.24894], [6.498506, 0.529538, 3.393053], [0.633659, 3.307015, 3.374616], [7.968374, 2.023913, 5.490102], [0.620906, 4.534141, 5.766978], [6.495686, 0.82195, 7.702949], [7.899394, 2.969499, 23.308551], [6.426247, 1.35005, 21.420337], [0.569896, 4.187497, 21.060325], [7.901199, 2.549173, 19.199311], [-0.886977, 5.394744, 18.825165], [0.57331, 3.748591, 16.974285], [7.929792, 1.309107, 16.595718], [-0.883082, 4.948945, 14.74776], [6.4734, 2.509461, 14.369194], [7.933687, 0.863308, 12.518314], [-0.854489, 3.708879, 12.144168], [6.476814, 2.070555, 10.283154], [0.620463, 4.908002, 9.923141], [-0.852684, 3.288553, 8.034928]]}, "relaxed_by_dft_angstrom": {"symbols": ["Ti", "Ti", "Ti", "Ti", "Ti", "Ti", "Ti", "Ti", "Ti", "Ti", "Ti", "Ti", "Ti", "Ti", "Ti", "Ti", "Ti", "Ti", "Ti", "Ti", "Ti", "Ti", "Ti", "Ti", "Ti", "Ti", "Ti", "Ti", "Ti", "Ti", "Ti", "Ti", "Ti", "Ti", "Ti", "Ti", "Ti", "Ti", "Ti", "Ti", "Ti", "Ti", "Ti", "Ti", "Ti", "Ti", "Ti", "Ti", "Ti", "Ti", "Ti", "Ti", "Ti", "Ti", "Ti", "Ti", "Ti", "Ti", "Ti", "Ti", "Ti", "Ti", "Ti", "Ti", "Ti", "Ti", "Ti", "Ti", "Ti", "Ti", "Ti", "Ti", "Ti", "Ti", "Ti", "Ti", "Ti", "Ti", "Ti", "Ti", "Ti", "Ti", "Ti", "Ti"], "cell": [[8.8053, 0.0, 0.0], [-1.46755, 5.287906, 0.0], [-0.073378, 0.969449, 31.313173]], "positions": [[3.495286, 5.414456, 23.63594], [3.494652, 1.707471, 25.536297], [2.023453, 4.215751, 25.852533], [0.554068, 2.956346, 27.962268], [3.489871, 5.748814, 27.931642], [2.02027, 4.261156, 30.074581], [0.552258, 1.728696, 30.354635], [3.559352, 4.529356, 0.988843], [2.09134, 1.996896, 1.268897], [0.621739, 0.509238, 3.411836], [3.557542, 3.301706, 3.381211], [2.088157, 2.042301, 5.490946], [3.552058, 4.550581, 5.807181], [0.616324, 0.843596, 7.707539], [2.031868, 2.946477, 23.2965], [0.565775, 1.336462, 21.414758], [3.506016, 4.17412, 21.056302], [2.039961, 2.541914, 19.194436], [2.046486, 5.387071, 18.822816], [3.515363, 3.746804, 16.9704], [2.055124, 1.305577, 16.597514], [2.056486, 4.952475, 14.745965], [0.596247, 2.511248, 14.373079], [2.065124, 0.870981, 12.520663], [2.071649, 3.716138, 12.149042], [0.605594, 2.083932, 10.287177], [3.545835, 4.92159, 9.92872], [2.079742, 3.311575, 8.046978], [6.430386, 5.414456, 23.63594], [6.429752, 1.707471, 25.536297], [4.958553, 4.215751, 25.852533], [3.489168, 2.956346, 27.962268], [6.424971, 5.748814, 27.931642], [4.95537, 4.261156, 30.074581], [3.487358, 1.728696, 30.354635], [6.494452, 4.529356, 0.988843], [5.02644, 1.996896, 1.268897], [3.556839, 0.509238, 3.411836], [6.492642, 3.301706, 3.381211], [5.023257, 2.042301, 5.490946], [6.487158, 4.550581, 5.807181], [3.551424, 0.843596, 7.707539], [4.966968, 2.946477, 23.2965], [3.500875, 1.336462, 21.414758], [6.441116, 4.17412, 21.056302], [4.975061, 2.541914, 19.194436], [4.981586, 5.387071, 18.822816], [6.450463, 3.746804, 16.9704], [4.990224, 1.305577, 16.597514], [4.991586, 4.952475, 14.745965], [3.531347, 2.511248, 14.373079], [5.000224, 0.870981, 12.520663], [5.006749, 3.716138, 12.149042], [3.540694, 2.083932, 10.287177], [6.480935, 4.92159, 9.92872], [5.014842, 3.311575, 8.046978], [0.560186, 5.414456, 23.63594], [0.559552, 1.707471, 25.536297], [-0.911647, 4.215751, 25.852533], [6.424268, 2.956346, 27.962268], [0.554771, 5.748814, 27.931642], [-0.91483, 4.261156, 30.074581], [6.422458, 1.728696, 30.354635], [0.624252, 4.529356, 0.988843], [7.96154, 1.996896, 1.268897], [6.491939, 0.509238, 3.411836], [0.622442, 3.301706, 3.381211], [7.958357, 2.042301, 5.490946], [0.616958, 4.550581, 5.807181], [6.486524, 0.843596, 7.707539], [7.902068, 2.946477, 23.2965], [6.435975, 1.336462, 21.414758], [0.570916, 4.17412, 21.056302], [7.910161, 2.541914, 19.194436], [-0.888614, 5.387071, 18.822816], [0.580263, 3.746804, 16.9704], [7.925324, 1.305577, 16.597514], [-0.878614, 4.952475, 14.745965], [6.466447, 2.511248, 14.373079], [7.935324, 0.870981, 12.520663], [-0.863451, 3.716138, 12.149042], [6.475794, 2.083932, 10.287177], [0.610735, 4.92159, 9.92872], [-0.855358, 3.311575, 8.046978]]}}, {"cell": "(10-11) twin boundary with one Pd", "site": "in place of one Ti, 0.1 Å from site 2, with like sites only 2.94 Å apart, 11 neighbours at 2.64–3.00 Å and the next at 3.99", "energy_from_the_grain_eV": -0.271, "k_mesh": [4, 6, 1], "energy_eV": -214848.60249611156, "stress_GPa": [[1.6829, 0.0599, -0.0987], [0.0599, -0.0466, 0.2916], [-0.0987, 0.2916, 0.0778]], "total_site_moment_bohr_magnetons": 0.0, "start_made_by": "relaxation in the learned potential PET-MAD", "start_angstrom": {"symbols": ["Ti", "Ti", "Ti", "Ti", "Ti", "Ti", "Ti", "Ti", "Ti", "Ti", "Ti", "Ti", "Ti", "Ti", "Ti", "Ti", "Ti", "Ti", "Ti", "Ti", "Ti", "Ti", "Ti", "Ti", "Ti", "Ti", "Ti", "Ti", "Ti", "Ti", "Ti", "Ti", "Ti", "Ti", "Ti", "Ti", "Ti", "Ti", "Ti", "Ti", "Ti", "Ti", "Ti", "Ti", "Ti", "Ti", "Ti", "Ti", "Ti", "Ti", "Ti", "Ti", "Ti", "Ti", "Ti", "Ti", "Ti", "Ti", "Ti", "Ti", "Ti", "Ti", "Ti", "Ti", "Ti", "Ti", "Pd", "Ti", "Ti", "Ti", "Ti", "Ti", "Ti", "Ti", "Ti", "Ti", "Ti", "Ti", "Ti", "Ti", "Ti", "Ti", "Ti", "Ti"], "cell": [[8.8053, 0.0, 0.0], [-1.46755, 5.287906, 0.0], [-0.073378, 0.969449, 31.313173]], "positions": [[3.49263, 5.427168, 23.646682], [3.502535, 1.714628, 25.56501], [2.029194, 4.223248, 25.876502], [0.550009, 2.960472, 28.004651], [3.489908, 5.7566, 27.986928], [2.00377, 4.255567, 30.118686], [0.566318, 1.748773, 30.434058], [3.571671, 4.523977, 0.954645], [2.159241, 1.955374, 1.339987], [0.599118, 0.481606, 3.415166], [3.57458, 3.25838, 3.387151], [2.150105, 2.012976, 5.429739], [3.560799, 4.547966, 5.856815], [0.632595, 0.858151, 7.656004], [2.029252, 2.956333, 23.316396], [0.565587, 1.349218, 21.423207], [3.503486, 4.185409, 21.066728], [2.037816, 2.556062, 19.196668], [2.042552, 5.398823, 18.828644], [3.511947, 3.76087, 16.966833], [2.050719, 1.317004, 16.596428], [2.053007, 4.965923, 14.736347], [0.589916, 2.522753, 14.368971], [2.057919, 0.884129, 12.509788], [2.06485, 3.727014, 12.134986], [0.598625, 2.092719, 10.259636], [3.536694, 4.93174, 9.894815], [2.055726, 3.316232, 8.01301], [6.432086, 5.426079, 23.651022], [6.424961, 1.718154, 25.550012], [4.953604, 4.232849, 25.87579], [3.481203, 2.963565, 27.988301], [6.427562, 5.75794, 27.966634], [4.959829, 4.236617, 30.093704], [3.450962, 1.72787, 30.411312], [6.478203, 4.518518, 0.996583], [5.051543, 1.998301, 1.348644], [3.573633, 0.418201, 3.429639], [6.673634, 3.256679, 3.391788], [5.049897, 2.047306, 5.433851], [6.47454, 4.539871, 5.827086], [3.51697, 0.849083, 7.66628], [4.963924, 2.957604, 23.315629], [3.498794, 1.350339, 21.42382], [6.438003, 4.186104, 21.067786], [4.973511, 2.555696, 19.196572], [4.978229, 5.398948, 18.828359], [6.447041, 3.759787, 16.96539], [4.985167, 1.31743, 16.596136], [4.986638, 4.96529, 14.734604], [3.52671, 2.52296, 14.365544], [4.991212, 0.882089, 12.501407], [4.997268, 3.73037, 12.130102], [3.530596, 2.093484, 10.265931], [6.476946, 4.931725, 9.904499], [5.008173, 3.299643, 8.040753], [0.559063, 5.428048, 23.656985], [0.555661, 1.715827, 25.570229], [-0.914415, 4.224862, 25.871716], [6.425203, 2.967139, 27.970047], [0.558202, 5.753467, 27.947004], [-0.905123, 4.2769, 30.106472], [6.446458, 1.73623, 30.368515], [0.595668, 4.502582, 1.078357], [7.921372, 1.979034, 1.292111], [6.516869, 0.390869, 3.433678], [0.759264, 3.190989, 3.390757], [7.930343, 2.031434, 5.476498], [0.580039, 4.54229, 5.727783], [6.499498, 0.860667, 7.700669], [7.903803, 2.957058, 23.313195], [6.434268, 1.350599, 21.424576], [0.569392, 4.185487, 21.070578], [7.908079, 2.555549, 19.197982], [-0.892367, 5.398582, 18.827838], [0.577519, 3.760109, 16.968479], [7.919741, 1.316969, 16.596302], [-0.883751, 4.96497, 14.738047], [6.459649, 2.522315, 14.361315], [7.934861, 0.881985, 12.506159], [-0.865903, 3.726212, 12.137166], [6.473231, 2.092372, 10.281028], [0.606113, 4.931463, 9.919571], [-0.849664, 3.328206, 8.023247]]}, "relaxed_by_dft_angstrom": {"symbols": ["Ti", "Ti", "Ti", "Ti", "Ti", "Ti", "Ti", "Ti", "Ti", "Ti", "Ti", "Ti", "Ti", "Ti", "Ti", "Ti", "Ti", "Ti", "Ti", "Ti", "Ti", "Ti", "Ti", "Ti", "Ti", "Ti", "Ti", "Ti", "Ti", "Ti", "Ti", "Ti", "Ti", "Ti", "Ti", "Ti", "Ti", "Ti", "Ti", "Ti", "Ti", "Ti", "Ti", "Ti", "Ti", "Ti", "Ti", "Ti", "Ti", "Ti", "Ti", "Ti", "Ti", "Ti", "Ti", "Ti", "Ti", "Ti", "Ti", "Ti", "Ti", "Ti", "Ti", "Ti", "Ti", "Ti", "Pd", "Ti", "Ti", "Ti", "Ti", "Ti", "Ti", "Ti", "Ti", "Ti", "Ti", "Ti", "Ti", "Ti", "Ti", "Ti", "Ti", "Ti"], "cell": [[8.8053, 0.0, 0.0], [-1.46755, 5.287906, 0.0], [-0.073378, 0.969449, 31.313173]], "positions": [[3.498823, 5.416978, 23.648887], [3.506406, 1.71128, 25.561041], [2.038126, 4.218302, 25.880934], [0.566837, 2.949449, 28.008806], [3.49985, 5.751274, 27.994981], [2.01449, 4.257615, 30.113258], [0.571139, 1.753464, 30.43476], [3.592397, 4.522588, 0.956863], [2.157865, 1.96328, 1.350193], [0.622271, 0.552692, 3.410492], [3.526812, 3.263205, 3.38204], [2.149067, 2.011403, 5.415749], [3.572113, 4.55697, 5.84782], [0.631901, 0.881658, 7.64218], [2.034322, 2.945863, 23.317513], [0.56937, 1.338961, 21.424177], [3.507153, 4.176152, 21.067255], [2.040263, 2.548315, 19.197875], [2.045478, 5.391875, 18.83161], [3.513248, 3.756814, 16.967649], [2.053022, 1.313664, 16.596258], [2.055772, 4.966305, 14.735095], [0.591467, 2.52336, 14.371962], [2.059915, 0.891299, 12.510647], [2.062176, 3.730278, 12.132192], [0.600921, 2.09611, 10.254507], [3.547232, 4.941657, 9.887946], [2.064244, 3.328048, 8.02226], [6.440384, 5.418176, 23.655268], [6.431783, 1.711865, 25.553194], [4.963664, 4.222177, 25.878614], [3.496035, 2.954268, 27.987977], [6.427783, 5.75456, 27.970355], [4.976433, 4.228686, 30.107393], [3.46619, 1.724902, 30.395286], [6.47995, 4.525363, 0.990482], [5.043407, 1.982044, 1.33887], [3.564103, 0.42346, 3.418862], [6.593439, 3.269923, 3.388237], [5.037534, 2.040145, 5.428988], [6.468297, 4.555033, 5.827365], [3.516087, 0.848699, 7.67133], [4.970285, 2.950217, 23.316783], [3.504033, 1.340698, 21.426769], [6.441983, 4.175879, 21.070344], [4.977113, 2.547998, 19.198442], [4.982309, 5.391093, 18.829288], [6.450298, 3.755689, 16.964292], [4.986526, 1.313961, 16.599006], [4.989111, 4.967315, 14.738339], [3.531036, 2.524135, 14.365834], [4.991575, 0.88397, 12.498786], [5.0008, 3.732038, 12.1387], [3.536129, 2.105303, 10.266124], [6.468301, 4.938354, 9.903201], [5.017054, 3.293702, 8.028148], [0.565065, 5.416842, 23.659646], [0.564824, 1.714732, 25.568663], [-0.905124, 4.221354, 25.880652], [6.435748, 2.961409, 27.978186], [0.567081, 5.74759, 27.958318], [-0.898549, 4.279762, 30.096399], [6.447798, 1.723511, 30.35833], [0.64083, 4.507863, 1.071589], [7.895412, 1.985956, 1.279496], [6.492797, 0.41884, 3.41627], [0.564243, 3.194097, 3.390258], [7.883447, 2.039432, 5.492574], [0.612142, 4.532305, 5.738687], [6.503506, 0.851871, 7.7136], [7.908111, 2.947913, 23.316125], [6.43861, 1.339932, 21.42713], [0.573713, 4.175746, 21.072142], [7.910885, 2.548055, 19.199462], [-0.889597, 5.390826, 18.8295], [0.580817, 3.757051, 16.968889], [7.924245, 1.313817, 16.598097], [-0.882324, 4.963852, 14.73577], [6.460602, 2.522269, 14.359276], [7.938144, 0.887108, 12.504579], [-0.858999, 3.731448, 12.131866], [6.473909, 2.104006, 10.281406], [0.613898, 4.939195, 9.920573], [-0.851073, 3.348536, 8.039256]]}}, {"cell": "(10-11) twin boundary with one Pd", "site": "in place of one Ti, 0.0 Å from site 8, with like sites only 2.86 Å apart, 12 neighbours at 2.79–2.97 Å and the next at 4.13", "energy_from_the_grain_eV": -0.046, "k_mesh": [4, 6, 1], "energy_eV": -214848.38236077732, "stress_GPa": [[2.2074, 0.0315, -0.079], [0.0315, -0.0713, 0.2817], [-0.079, 0.2817, -0.0879]], "total_site_moment_bohr_magnetons": 0.0, "start_made_by": "relaxation in the learned potential PET-MAD", "start_angstrom": {"symbols": ["Ti", "Ti", "Ti", "Ti", "Ti", "Ti", "Ti", "Ti", "Ti", "Ti", "Ti", "Ti", "Ti", "Ti", "Ti", "Ti", "Ti", "Ti", "Ti", "Ti", "Ti", "Ti", "Ti", "Ti", "Ti", "Ti", "Ti", "Ti", "Ti", "Ti", "Ti", "Ti", "Ti", "Ti", "Ti", "Ti", "Ti", "Ti", "Ti", "Ti", "Ti", "Ti", "Ti", "Ti", "Ti", "Ti", "Ti", "Ti", "Ti", "Ti", "Ti", "Ti", "Ti", "Ti", "Ti", "Ti", "Ti", "Ti", "Ti", "Ti", "Ti", "Ti", "Ti", "Ti", "Ti", "Ti", "Ti", "Ti", "Ti", "Ti", "Ti", "Pd", "Ti", "Ti", "Ti", "Ti", "Ti", "Ti", "Ti", "Ti", "Ti", "Ti", "Ti", "Ti"], "cell": [[8.8053, 0.0, 0.0], [-1.46755, 5.287906, 0.0], [-0.073378, 0.969449, 31.313173]], "positions": [[3.530452, 5.392337, 23.660571], [3.482993, 1.723722, 25.494904], [2.006305, 4.230651, 25.829218], [0.53961, 2.961371, 27.937031], [3.486596, 5.750667, 27.913452], [2.016872, 4.260263, 30.060258], [0.54834, 1.733526, 30.341382], [3.554745, 4.527528, 0.987017], [2.090307, 1.995242, 1.262205], [0.624091, 0.505452, 3.414066], [3.551928, 3.297739, 3.384064], [2.087925, 2.037576, 5.500522], [3.553962, 4.545927, 5.813865], [0.61855, 0.838144, 7.722727], [2.024154, 2.976662, 23.258804], [0.529701, 1.359766, 21.383902], [3.544048, 4.27089, 21.048308], [2.045426, 2.546427, 19.231889], [2.0488, 5.388554, 18.800721], [3.555599, 3.744857, 17.00661], [2.066396, 1.316684, 16.608881], [2.073454, 4.945633, 14.781588], [0.60129, 2.504534, 14.391748], [2.077606, 0.86399, 12.546591], [2.080455, 3.710562, 12.174714], [0.613417, 2.079266, 10.30688], [3.550204, 4.914955, 9.949054], [2.083704, 3.306756, 8.058992], [6.360912, 5.38781, 23.601155], [6.426589, 1.713824, 25.556262], [4.956626, 4.221693, 25.818645], [3.481856, 2.958434, 27.943801], [6.421366, 5.754453, 27.929968], [4.947752, 4.26449, 30.067143], [3.486126, 1.729534, 30.342874], [6.49358, 4.528228, 0.985691], [5.023314, 1.996095, 1.267457], [3.557876, 0.506087, 3.414352], [6.488085, 3.298279, 3.385007], [5.023471, 2.036777, 5.498922], [6.488961, 4.546337, 5.814491], [3.553347, 0.83808, 7.72202], [5.004237, 2.916643, 23.268093], [3.474713, 1.4027, 21.376091], [6.437975, 4.146163, 21.071427], [4.945357, 2.556832, 19.278377], [5.014462, 5.37141, 18.884308], [6.45548, 3.724719, 17.029862], [5.015285, 1.296988, 16.641198], [5.006278, 4.947226, 14.771097], [3.546593, 2.505419, 14.400303], [5.013449, 0.865424, 12.544349], [5.016556, 3.708574, 12.17369], [3.547739, 2.07836, 10.305437], [6.484684, 4.915473, 9.947167], [5.018397, 3.307071, 8.05758], [0.557213, 5.442001, 23.600446], [0.544721, 1.718816, 25.491701], [-0.921169, 4.227945, 25.819522], [6.415391, 2.968773, 27.964651], [0.547051, 5.757655, 27.915729], [-0.918785, 4.264204, 30.06841], [6.416386, 1.732014, 30.35478], [0.62221, 4.526797, 0.983141], [7.960937, 1.996823, 1.268002], [6.493668, 0.505236, 3.412881], [0.61955, 3.29816, 3.383198], [7.958469, 2.0374, 5.498429], [0.618887, 4.546325, 5.813442], [6.488098, 0.838035, 7.720196], [7.878529, 2.989707, 23.267638], [6.44175, 1.341547, 21.424261], [0.597589, 4.217077, 21.050425], [7.960746, 2.52601, 19.243992], [-0.860924, 5.370935, 18.829704], [0.580596, 3.7343, 16.979866], [7.936535, 1.283708, 16.639713], [-0.868091, 4.945299, 14.774122], [6.478947, 2.504431, 14.414658], [7.94218, 0.86608, 12.541075], [-0.860777, 3.709583, 12.173125], [6.482871, 2.079411, 10.300531], [0.614442, 4.915486, 9.949391], [-0.850522, 3.307284, 8.058202]]}, "relaxed_by_dft_angstrom": {"symbols": ["Ti", "Ti", "Ti", "Ti", "Ti", "Ti", "Ti", "Ti", "Ti", "Ti", "Ti", "Ti", "Ti", "Ti", "Ti", "Ti", "Ti", "Ti", "Ti", "Ti", "Ti", "Ti", "Ti", "Ti", "Ti", "Ti", "Ti", "Ti", "Ti", "Ti", "Ti", "Ti", "Ti", "Ti", "Ti", "Ti", "Ti", "Ti", "Ti", "Ti", "Ti", "Ti", "Ti", "Ti", "Ti", "Ti", "Ti", "Ti", "Ti", "Ti", "Ti", "Ti", "Ti", "Ti", "Ti", "Ti", "Ti", "Ti", "Ti", "Ti", "Ti", "Ti", "Ti", "Ti", "Ti", "Ti", "Ti", "Ti", "Ti", "Ti", "Ti", "Pd", "Ti", "Ti", "Ti", "Ti", "Ti", "Ti", "Ti", "Ti", "Ti", "Ti", "Ti", "Ti"], "cell": [[8.8053, 0.0, 0.0], [-1.46755, 5.287906, 0.0], [-0.073378, 0.969449, 31.313173]], "positions": [[3.533572, 5.37743, 23.669006], [3.490177, 1.708016, 25.517535], [2.012813, 4.21012, 25.836614], [0.546177, 2.953039, 27.939931], [3.486028, 5.737412, 27.922295], [2.017858, 4.256841, 30.063425], [0.548457, 1.728306, 30.346348], [3.555552, 4.528428, 0.989151], [2.086517, 1.998014, 1.264698], [0.618817, 0.511782, 3.415409], [3.552838, 3.302604, 3.385186], [2.085191, 2.044504, 5.499535], [3.551005, 4.552229, 5.814969], [0.616111, 0.845364, 7.721484], [2.022605, 2.96288, 23.278284], [0.54097, 1.363996, 21.373882], [3.520578, 4.275864, 21.050862], [2.044182, 2.549193, 19.217884], [2.043624, 5.390124, 18.798624], [3.546618, 3.751158, 17.005473], [2.062384, 1.322154, 16.601022], [2.066428, 4.941825, 14.781903], [0.596215, 2.504857, 14.390321], [2.072226, 0.869144, 12.543199], [2.077422, 3.716234, 12.171329], [0.610654, 2.083336, 10.308025], [3.549596, 4.920359, 9.945841], [2.082027, 3.313762, 8.059177], [6.377522, 5.349099, 23.604369], [6.437335, 1.705677, 25.563231], [4.961597, 4.209272, 25.828264], [3.492672, 2.948059, 27.94772], [6.425957, 5.738577, 27.937519], [4.951816, 4.259233, 30.068373], [3.485915, 1.726491, 30.34972], [6.492381, 4.529384, 0.987349], [5.02185, 1.997143, 1.267778], [3.553193, 0.511848, 3.415471], [6.488364, 3.303659, 3.385002], [5.020086, 2.045158, 5.498417], [6.487356, 4.552423, 5.815321], [3.551417, 0.844558, 7.720848], [5.004904, 2.88923, 23.277654], [3.481413, 1.411972, 21.368503], [6.445035, 4.154287, 21.061399], [4.929663, 2.597244, 19.278881], [5.006785, 5.392995, 18.852319], [6.448711, 3.717441, 17.030856], [5.00034, 1.298505, 16.632329], [4.997861, 4.950027, 14.770524], [3.545403, 2.505352, 14.397373], [5.011374, 0.866068, 12.540795], [5.013438, 3.70987, 12.170917], [3.543581, 2.082369, 10.305499], [6.482406, 4.923257, 9.946192], [5.016861, 3.313175, 8.058803], [0.56971, 5.43722, 23.601042], [0.553089, 1.708409, 25.502865], [-0.912903, 4.212887, 25.819998], [6.424015, 2.953745, 27.959171], [0.55093, 5.75007, 27.916164], [-0.915329, 4.257752, 30.070081], [6.417066, 1.727175, 30.354701], [0.620989, 4.528859, 0.986252], [7.958157, 1.997748, 1.268966], [6.488094, 0.511806, 3.41513], [0.619169, 3.303759, 3.384542], [7.955755, 2.045288, 5.498551], [0.616571, 4.551998, 5.816345], [6.485896, 0.844128, 7.718636], [7.908676, 2.978313, 23.283377], [6.453765, 1.334734, 21.422655], [0.599379, 4.225004, 21.05403], [7.971275, 2.534166, 19.233008], [-0.861692, 5.3673, 18.809667], [0.583826, 3.743559, 16.977199], [7.940083, 1.282493, 16.624537], [-0.868615, 4.944413, 14.774933], [6.472434, 2.510036, 14.405998], [7.935317, 0.867575, 12.54164], [-0.861686, 3.714985, 12.169674], [6.479676, 2.085232, 10.299916], [0.613271, 4.920197, 9.946851], [-0.854295, 3.313648, 8.059194]]}}, {"cell": "(10-11) twin boundary with one Pd", "site": "in place of one Ti, 0.0 Å from site 8, with like sites only 2.88 Å apart, 12 neighbours at 2.79–2.98 Å and the next at 4.12", "energy_from_the_grain_eV": 0.001, "k_mesh": [4, 6, 1], "energy_eV": -214848.33626978358, "stress_GPa": [[2.2149, 0.0227, -0.0765], [0.0227, -0.0876, 0.3133], [-0.0765, 0.3133, -0.1194]], "total_site_moment_bohr_magnetons": 0.0, "start_made_by": "relaxation in the learned potential PET-MAD", "start_angstrom": {"symbols": ["Ti", "Ti", "Ti", "Ti", "Ti", "Ti", "Ti", "Ti", "Ti", "Ti", "Ti", "Ti", "Ti", "Ti", "Ti", "Ti", "Ti", "Ti", "Ti", "Ti", "Ti", "Ti", "Ti", "Ti", "Ti", "Ti", "Ti", "Ti", "Ti", "Ti", "Ti", "Ti", "Ti", "Ti", "Ti", "Ti", "Ti", "Ti", "Ti", "Ti", "Ti", "Ti", "Ti", "Ti", "Ti", "Ti", "Ti", "Ti", "Ti", "Ti", "Ti", "Ti", "Ti", "Ti", "Ti", "Ti", "Ti", "Ti", "Ti", "Ti", "Ti", "Ti", "Ti", "Ti", "Ti", "Ti", "Ti", "Ti", "Ti", "Ti", "Pd", "Ti", "Ti", "Ti", "Ti", "Ti", "Ti", "Ti", "Ti", "Ti", "Ti", "Ti", "Ti", "Ti"], "cell": [[8.8053, 0.0, 0.0], [-1.46755, 5.287906, 0.0], [-0.073378, 0.969449, 31.313173]], "positions": [[3.484612, 5.364599, 23.649756], [3.484148, 1.737354, 25.461159], [2.01199, 4.243381, 25.892826], [0.510693, 2.962319, 27.930005], [3.492568, 5.751863, 27.940455], [1.995625, 4.256321, 30.038184], [0.533856, 1.730575, 30.332229], [3.546627, 4.525381, 0.969346], [2.07596, 1.996148, 1.252422], [0.616582, 0.507221, 3.4076], [3.543727, 3.300099, 3.372736], [2.082917, 2.03944, 5.490931], [3.547836, 4.549418, 5.803106], [0.614075, 0.841722, 7.713348], [2.059466, 2.89017, 23.358917], [0.548555, 1.386488, 21.457453], [3.526351, 4.144856, 21.10185], [2.071849, 2.533105, 19.238291], [2.096235, 5.380993, 18.871481], [3.545292, 3.742015, 16.999808], [2.076143, 1.308537, 16.63066], [2.081255, 4.953909, 14.769963], [0.614446, 2.512262, 14.398953], [2.080804, 0.872389, 12.535263], [2.079398, 3.714516, 12.169234], [0.614501, 2.083758, 10.295244], [3.546589, 4.919823, 9.938696], [2.080802, 3.310956, 8.048426], [6.397517, 5.585347, 23.64123], [6.340607, 1.704195, 25.553863], [4.929836, 4.224349, 25.861445], [3.463779, 2.928505, 27.94623], [6.424566, 5.770552, 27.871769], [4.944909, 4.265566, 30.04875], [3.46734, 1.73126, 30.354116], [6.481716, 4.527504, 0.982083], [5.01795, 1.995835, 1.257282], [3.550455, 0.507774, 3.401924], [6.479528, 3.299052, 3.378574], [5.015532, 2.040142, 5.490233], [6.484178, 4.548073, 5.807642], [3.548845, 0.841628, 7.713461], [5.080158, 2.929728, 23.356101], [3.519294, 1.318234, 21.478665], [6.541322, 4.21266, 21.130935], [5.015217, 2.544856, 19.239417], [5.015932, 5.37717, 18.859557], [6.477186, 3.752047, 16.978899], [5.017842, 1.30349, 16.634621], [5.010782, 4.95529, 14.762693], [3.548716, 2.509084, 14.400068], [5.013548, 0.871905, 12.531051], [5.013181, 3.714756, 12.164025], [3.547661, 2.085126, 10.294389], [6.482214, 4.920795, 9.940073], [5.015769, 3.311071, 8.049649], [0.518928, 5.332854, 23.643025], [0.615989, 1.695588, 25.485007], [-0.969828, 4.179827, 25.746281], [6.411586, 2.989022, 27.947128], [0.490101, 5.743228, 27.900504], [-0.936391, 4.263726, 30.076111], [6.411896, 1.735584, 30.34332], [0.608601, 4.527533, 0.978532], [7.951276, 1.99625, 1.265246], [6.484056, 0.505364, 3.407356], [0.611903, 3.300164, 3.377336], [7.952125, 2.039338, 5.490934], [0.6143, 4.548626, 5.80648], [6.48403, 0.842313, 7.712486], [7.894997, 3.005235, 23.287031], [6.451322, 1.291736, 21.409829], [0.568861, 4.210519, 21.024153], [7.925144, 2.545218, 19.186275], [-0.871739, 5.387572, 18.869574], [0.614159, 3.756097, 17.006346], [7.94971, 1.307205, 16.606855], [-0.851645, 4.952731, 14.764054], [6.476184, 2.510058, 14.388302], [7.952143, 0.871824, 12.536821], [-0.854793, 3.71575, 12.163678], [6.482977, 2.084301, 10.296198], [0.613783, 4.919946, 9.940885], [-0.853684, 3.310626, 8.051152]]}, "relaxed_by_dft_angstrom": {"symbols": ["Ti", "Ti", "Ti", "Ti", "Ti", "Ti", "Ti", "Ti", "Ti", "Ti", "Ti", "Ti", "Ti", "Ti", "Ti", "Ti", "Ti", "Ti", "Ti", "Ti", "Ti", "Ti", "Ti", "Ti", "Ti", "Ti", "Ti", "Ti", "Ti", "Ti", "Ti", "Ti", "Ti", "Ti", "Ti", "Ti", "Ti", "Ti", "Ti", "Ti", "Ti", "Ti", "Ti", "Ti", "Ti", "Ti", "Ti", "Ti", "Ti", "Ti", "Ti", "Ti", "Ti", "Ti", "Ti", "Ti", "Ti", "Ti", "Ti", "Ti", "Ti", "Ti", "Ti", "Ti", "Ti", "Ti", "Ti", "Ti", "Ti", "Ti", "Pd", "Ti", "Ti", "Ti", "Ti", "Ti", "Ti", "Ti", "Ti", "Ti", "Ti", "Ti", "Ti", "Ti"], "cell": [[8.8053, 0.0, 0.0], [-1.46755, 5.287906, 0.0], [-0.073378, 0.969449, 31.313173]], "positions": [[3.470253, 5.356975, 23.643029], [3.497644, 1.683674, 25.529891], [2.038029, 4.201574, 25.891125], [0.538876, 2.953789, 27.945271], [3.485095, 5.743186, 27.930195], [2.000248, 4.268401, 30.051768], [0.537283, 1.734348, 30.335823], [3.547917, 4.531321, 0.97605], [2.072359, 2.006687, 1.256486], [0.610559, 0.516574, 3.409451], [3.545124, 3.30824, 3.375467], [2.078238, 2.048723, 5.489941], [3.546002, 4.556028, 5.806697], [0.611241, 0.849328, 7.711118], [2.061882, 2.859857, 23.362797], [0.545299, 1.398129, 21.455047], [3.510597, 4.141809, 21.106677], [2.062646, 2.539901, 19.217699], [2.09134, 5.390929, 18.845765], [3.538873, 3.744262, 16.995149], [2.062745, 1.313037, 16.622321], [2.076556, 4.962913, 14.769394], [0.615346, 2.516013, 14.393568], [2.080102, 0.879216, 12.533687], [2.079461, 3.721942, 12.166925], [0.613722, 2.089954, 10.296439], [3.546795, 4.927943, 9.936316], [2.080186, 3.318037, 8.049804], [6.438139, 5.445086, 23.639056], [6.383752, 1.695422, 25.5048], [4.937966, 4.220163, 25.883406], [3.482776, 2.934124, 27.96445], [6.427667, 5.761631, 27.87486], [4.950555, 4.271875, 30.057913], [3.473443, 1.741515, 30.354457], [6.481124, 4.534166, 0.982105], [5.015736, 2.002589, 1.25874], [3.543904, 0.515753, 3.405903], [6.480287, 3.308517, 3.376996], [5.012045, 2.048805, 5.48863], [6.481485, 4.555272, 5.808655], [3.545994, 0.848687, 7.711823], [5.006078, 2.91003, 23.352535], [3.527902, 1.317226, 21.438492], [6.518147, 4.241977, 21.098785], [5.001498, 2.556837, 19.23682], [4.99361, 5.394405, 18.862266], [6.469048, 3.762301, 16.981854], [5.019768, 1.306545, 16.640552], [5.008657, 4.964694, 14.761143], [3.550567, 2.519092, 14.391507], [5.013501, 0.877371, 12.529434], [5.016846, 3.721326, 12.162982], [3.547519, 2.092101, 10.295498], [6.481392, 4.927534, 9.937721], [5.014659, 3.317902, 8.049678], [0.55623, 5.300973, 23.649386], [0.611179, 1.648877, 25.47166], [-0.934449, 4.187297, 25.829282], [6.412475, 2.960883, 27.944716], [0.528342, 5.740002, 27.905331], [-0.928643, 4.263344, 30.063205], [6.410913, 1.740534, 30.342836], [0.607672, 4.536748, 0.981503], [7.948826, 2.003669, 1.26197], [6.479227, 0.515655, 3.407996], [0.61006, 3.308238, 3.376667], [7.947598, 2.048513, 5.490236], [0.611309, 4.555593, 5.807782], [6.481408, 0.849192, 7.710664], [7.892031, 2.964102, 23.276385], [6.435989, 1.297228, 21.444655], [0.55401, 4.212623, 21.025506], [7.925307, 2.537694, 19.176755], [-0.870559, 5.387307, 18.863122], [0.603431, 3.763498, 16.991482], [7.950327, 1.314589, 16.607329], [-0.858035, 4.955853, 14.758438], [6.474471, 2.51693, 14.388943], [7.949034, 0.879584, 12.53318], [-0.854928, 3.722588, 12.159177], [6.482798, 2.090641, 10.295026], [0.614632, 4.927402, 9.938428], [-0.854667, 3.318556, 8.051367]]}}, {"cell": "clean Σ7(0001) twist boundary", "k_mesh": [5, 5, 1], "energy_eV": -210364.32520815844, "stress_GPa": [[0.4088, 0.0046, 0.0438], [0.0046, 0.4026, -0.0083], [0.0438, -0.0083, -0.0734]], "total_site_moment_bohr_magnetons": 0.0, "start_made_by": "relaxation in the learned potential PET-MAD", "start_angstrom": {"symbols": ["Ti", "Ti", "Ti", "Ti", "Ti", "Ti", "Ti", "Ti", "Ti", "Ti", "Ti", "Ti", "Ti", "Ti", "Ti", "Ti", "Ti", "Ti", "Ti", "Ti", "Ti", "Ti", "Ti", "Ti", "Ti", "Ti", "Ti", "Ti", "Ti", "Ti", "Ti", "Ti", "Ti", "Ti", "Ti", "Ti", "Ti", "Ti", "Ti", "Ti", "Ti", "Ti", "Ti", "Ti", "Ti", "Ti", "Ti", "Ti", "Ti", "Ti", "Ti", "Ti", "Ti", "Ti", "Ti", "Ti", "Ti", "Ti", "Ti", "Ti", "Ti", "Ti", "Ti", "Ti", "Ti", "Ti", "Ti", "Ti", "Ti", "Ti", "Ti", "Ti", "Ti", "Ti", "Ti", "Ti", "Ti", "Ti", "Ti", "Ti", "Ti", "Ti", "Ti", "Ti"], "cell": [[7.33775, 2.541871, 0.0], [1.46755, 7.625613, 0.0], [-0.807153, 4.109358, 27.962689]], "positions": [[0.026623, 4.550749, 22.176398], [5.825414, 6.242931, 24.492771], [1.443164, 7.153359, 22.154396], [-0.039264, 6.23098, 24.472934], [2.839313, 9.519885, 22.172895], [1.373653, 8.772107, 24.494245], [2.772875, 4.527202, 22.146873], [2.87773, 11.276286, 24.491378], [4.385766, 6.988224, 22.151148], [2.867953, 6.221687, 24.470263], [5.801226, 9.612466, 22.259482], [4.328165, 8.735731, 24.47146], [7.204472, 12.22364, 22.175711], [5.783534, 11.327519, 24.471704], [-0.05712, 4.52746, 26.816563], [8.087363, 9.731562, 1.180415], [1.414667, 7.071048, 26.822029], [0.752149, 2.10999, 1.174958], [2.874695, 9.606024, 26.821847], [2.220345, 4.650887, 1.187647], [4.339095, 12.153985, 26.8162], [3.68633, 7.198532, 1.180938], [4.343913, 7.060491, 26.81604], [3.691148, 2.105037, 1.180778], [5.809898, 9.608135, 26.809331], [5.155548, 4.652999, 1.175131], [7.278094, 12.149033, 26.82202], [6.615577, 7.187975, 1.174949], [2.20483, 8.016091, 3.504207], [8.003621, 9.708273, 5.82058], [2.246709, 2.931503, 3.525274], [0.825771, 2.035382, 5.821267], [3.702078, 5.523291, 3.525518], [2.229017, 4.646557, 5.737496], [5.16229, 8.037336, 3.526715], [3.644477, 7.270799, 5.84583], [5.152513, 2.982736, 3.5056], [5.257368, 9.73182, 5.850105], [6.65659, 5.486916, 3.502733], [5.19093, 4.739137, 5.824083], [8.069507, 8.028043, 3.524044], [6.587079, 7.105664, 5.842582], [1.187914, 5.883676, 19.805427], [6.852117, 8.249996, 17.506863], [4.00826, 4.930708, 19.802612], [2.271343, 4.645324, 17.484077], [0.864103, 8.848567, 19.831449], [6.462654, 11.196822, 17.506618], [3.422934, 7.851151, 19.801925], [1.804136, 7.528878, 17.486944], [6.150036, 6.64869, 19.827175], [4.536603, 6.490963, 17.485551], [3.073543, 10.793614, 19.823926], [-0.062819, 2.831692, 17.508059], [5.809677, 9.610839, 19.71884], [4.107738, 9.386911, 17.505388], [1.18703, 5.976793, 15.156475], [6.843214, 8.282229, 12.840503], [3.912207, 4.888755, 15.156302], [2.230226, 4.648986, 12.827987], [8.110665, 11.428146, 15.162122], [6.428339, 11.178031, 12.840684], [3.492051, 7.798444, 15.161759], [1.814521, 7.558761, 12.834696], [6.215722, 6.700261, 15.162282], [4.538192, 6.460579, 12.835219], [1.601905, 3.080992, 15.156294], [-0.080422, 2.830876, 12.834856], [5.800017, 9.610037, 15.168991], [4.118037, 9.370268, 12.840676], [1.178126, 6.009026, 10.490115], [6.842329, 8.375347, 8.191551], [3.922505, 4.872112, 10.49159], [2.220566, 4.648183, 8.278138], [8.093062, 11.42733, 10.488919], [4.9567, 3.465408, 8.173052], [3.493641, 7.768059, 10.511427], [1.880207, 7.610332, 8.169803], [6.226108, 6.730145, 10.510034], [4.607309, 6.407872, 8.195053], [1.567589, 3.0622, 10.49036], [7.16614, 5.410455, 8.165529], [5.7589, 9.613698, 10.512901], [4.021983, 9.328314, 8.194366]]}, "relaxed_by_dft_angstrom": {"symbols": ["Ti", "Ti", "Ti", "Ti", "Ti", "Ti", "Ti", "Ti", "Ti", "Ti", "Ti", "Ti", "Ti", "Ti", "Ti", "Ti", "Ti", "Ti", "Ti", "Ti", "Ti", "Ti", "Ti", "Ti", "Ti", "Ti", "Ti", "Ti", "Ti", "Ti", "Ti", "Ti", "Ti", "Ti", "Ti", "Ti", "Ti", "Ti", "Ti", "Ti", "Ti", "Ti", "Ti", "Ti", "Ti", "Ti", "Ti", "Ti", "Ti", "Ti", "Ti", "Ti", "Ti", "Ti", "Ti", "Ti", "Ti", "Ti", "Ti", "Ti", "Ti", "Ti", "Ti", "Ti", "Ti", "Ti", "Ti", "Ti", "Ti", "Ti", "Ti", "Ti", "Ti", "Ti", "Ti", "Ti", "Ti", "Ti", "Ti", "Ti", "Ti", "Ti", "Ti", "Ti"], "cell": [[7.33775, 2.541871, 0.0], [1.46755, 7.625613, 0.0], [-0.807153, 4.109358, 27.962689]], "positions": [[0.007538, 4.531087, 22.194856], [5.830472, 6.239214, 24.503041], [1.451933, 7.139139, 22.212168], [-0.025719, 6.205534, 24.46635], [2.840224, 9.545436, 22.193443], [1.378052, 8.770845, 24.504069], [2.784829, 4.533236, 22.210653], [2.882158, 11.272352, 24.502992], [4.376082, 6.989799, 22.211891], [2.869798, 6.218972, 24.490351], [5.806058, 9.609981, 22.290383], [4.308313, 8.737464, 24.465899], [7.233891, 12.211301, 22.194242], [5.804477, 11.345759, 24.466899], [-0.050602, 4.526741, 26.825124], [8.080845, 9.732282, 1.171854], [1.408092, 7.073894, 26.839852], [0.749481, 2.105907, 1.159146], [2.868053, 9.599207, 26.83786], [2.221505, 4.652288, 1.194995], [4.342495, 12.149384, 26.834923], [3.684075, 7.195319, 1.170644], [4.346168, 7.063703, 26.826334], [3.687748, 2.109639, 1.162055], [5.808738, 9.606734, 26.801983], [5.16219, 4.659815, 1.159118], [7.280762, 12.153115, 26.837832], [6.622151, 7.185128, 1.157126], [2.199771, 8.019809, 3.493937], [8.022705, 9.727936, 5.802122], [2.225766, 2.913264, 3.530079], [0.796352, 2.047722, 5.802736], [3.72193, 5.521559, 3.531079], [2.224185, 4.649041, 5.706595], [5.160445, 8.040051, 3.506627], [3.654161, 7.269223, 5.785087], [5.148085, 2.986671, 3.493986], [5.245414, 9.725786, 5.786325], [6.652191, 5.488178, 3.492909], [5.190019, 4.713587, 5.803535], [8.055962, 8.053489, 3.530628], [6.578311, 7.119883, 5.78481], [1.196551, 5.907739, 19.784879], [6.871194, 8.244237, 17.512423], [3.976363, 4.930169, 19.78408], [2.26679, 4.645786, 17.474254], [0.855242, 8.858607, 19.767669], [6.449977, 11.221532, 17.511423], [3.433357, 7.825809, 19.783466], [1.798564, 7.526868, 17.47533], [6.159613, 6.646559, 19.766432], [4.530526, 6.489388, 17.475281], [3.060123, 10.783664, 19.766154], [-0.06554, 2.829856, 17.487971], [5.804268, 9.610326, 19.68794], [4.085717, 9.368309, 17.511972], [1.190667, 5.967999, 15.140462], [6.839576, 8.291023, 12.856516], [3.911244, 4.893536, 15.140491], [2.229669, 4.650717, 12.820639], [8.1058, 11.425136, 15.143399], [6.421177, 11.177827, 12.858508], [3.485732, 7.800195, 15.153199], [1.815423, 7.554941, 12.844989], [6.21482, 6.704081, 15.151989], [4.544511, 6.458828, 12.843779], [1.609066, 3.081195, 15.13847], [-0.075557, 2.833887, 12.853579], [5.800575, 9.608305, 15.176339], [4.118999, 9.365486, 12.856487], [1.159049, 6.014785, 10.484555], [6.833692, 8.351283, 8.212099], [3.944527, 4.890713, 10.485006], [2.225975, 4.648697, 8.309038], [8.095783, 11.429166, 10.509007], [4.970121, 3.475358, 8.230824], [3.499718, 7.769634, 10.521697], [1.87063, 7.612464, 8.230546], [6.23168, 6.732154, 10.521648], [4.596886, 6.433213, 8.213512], [1.580266, 3.03749, 10.485555], [7.175001, 5.400415, 8.229309], [5.763454, 9.613237, 10.522724], [4.05388, 9.328853, 8.212898]]}}, {"cell": "Σ7(0001) twist boundary with one Pd", "site": "in place of one Ti, 0.2 Å from site 3, with like sites only 2.95 Å apart, 12 neighbours at 2.56–3.20 Å and the next at 3.86", "energy_from_the_grain_eV": -0.316, "k_mesh": [5, 5, 1], "energy_eV": -214846.83463828015, "stress_GPa": [[0.6526, 0.1218, 0.0343], [0.1218, 0.8396, -0.0415], [0.0343, -0.0415, 0.2525]], "total_site_moment_bohr_magnetons": 0.0, "start_made_by": "relaxation in the learned potential PET-MAD", "start_angstrom": {"symbols": ["Ti", "Ti", "Ti", "Ti", "Ti", "Ti", "Ti", "Ti", "Ti", "Ti", "Ti", "Ti", "Ti", "Ti", "Ti", "Ti", "Ti", "Ti", "Ti", "Ti", "Ti", "Ti", "Ti", "Ti", "Ti", "Ti", "Ti", "Ti", "Ti", "Ti", "Ti", "Ti", "Ti", "Ti", "Ti", "Ti", "Ti", "Ti", "Ti", "Ti", "Ti", "Ti", "Ti", "Ti", "Ti", "Ti", "Ti", "Ti", "Ti", "Ti", "Ti", "Ti", "Ti", "Ti", "Ti", "Ti", "Ti", "Ti", "Ti", "Ti", "Ti", "Ti", "Ti", "Ti", "Ti", "Ti", "Ti", "Ti", "Ti", "Ti", "Ti", "Pd", "Ti", "Ti", "Ti", "Ti", "Ti", "Ti", "Ti", "Ti", "Ti", "Ti", "Ti", "Ti"], "cell": [[7.33775, 2.541871, 0.0], [1.46755, 7.625613, 0.0], [-0.807153, 4.109358, 27.962689]], "positions": [[-0.002538, 4.566469, 22.212839], [5.824435, 6.274914, 24.516541], [1.441303, 7.154322, 22.220929], [-0.041215, 6.249958, 24.479641], [2.832374, 9.565082, 22.198756], [1.370858, 8.810964, 24.512506], [2.77242, 4.563891, 22.197927], [2.878567, 11.313629, 24.507881], [4.37683, 7.015127, 22.233599], [2.85994, 6.256538, 24.500467], [5.798586, 9.647469, 22.296024], [4.299913, 8.778318, 24.474964], [7.239581, 12.237096, 22.188077], [5.796464, 11.391265, 24.473525], [-0.055636, 4.579038, 26.838216], [8.076039, 9.792676, 1.177443], [1.401276, 7.124769, 26.851699], [0.728299, 2.174968, 1.168115], [2.856863, 9.65327, 26.848326], [2.210353, 4.721866, 1.205472], [4.338744, 12.201609, 26.847334], [3.681898, 7.268276, 1.184444], [4.339237, 7.12004, 26.838906], [3.681291, 2.172413, 1.171608], [5.796806, 9.662924, 26.819398], [5.156427, 4.72998, 1.178865], [7.269632, 12.200605, 26.849748], [6.617283, 7.252997, 1.194803], [2.191168, 8.114266, 3.503003], [8.054105, 9.851357, 5.747432], [2.220052, 2.979255, 3.530345], [0.815384, 2.137655, 5.832066], [3.704984, 5.584958, 3.527658], [2.235614, 4.705063, 5.699767], [5.172863, 8.102712, 3.551513], [3.619757, 7.305299, 5.783506], [5.143563, 3.068875, 3.501548], [5.201774, 9.817189, 5.743511], [6.647041, 5.59511, 3.55542], [5.189275, 4.801623, 5.829247], [8.034532, 8.135206, 3.577249], [6.586267, 7.236084, 5.969891], [1.21118, 5.877597, 19.795999], [6.878317, 8.191705, 17.511515], [3.990133, 4.883835, 19.771363], [2.27153, 4.598579, 17.469465], [0.851463, 8.823499, 19.760901], [6.451485, 11.1628, 17.504099], [3.434964, 7.786655, 19.785433], [1.805804, 7.478449, 17.473207], [6.169343, 6.600282, 19.78843], [4.539748, 6.441543, 17.47901], [3.073624, 10.74682, 19.75255], [-0.063121, 2.781843, 17.486033], [5.812855, 9.560152, 19.688638], [4.088524, 9.315977, 17.511086], [1.190967, 5.909256, 15.14374], [6.849139, 8.212555, 12.798689], [3.922976, 4.834015, 15.134166], [2.243808, 4.594355, 12.822491], [8.114088, 11.368041, 15.134725], [6.408846, 11.091117, 12.849453], [3.488709, 7.730549, 15.147763], [1.807765, 7.472433, 12.840794], [6.224762, 6.646004, 15.147074], [4.566436, 6.376372, 12.832961], [1.618681, 3.017597, 15.134964], [-0.069981, 2.766218, 12.846341], [5.808055, 9.542778, 15.173728], [4.136168, 9.282136, 12.854649], [1.15941, 5.871709, 10.487261], [6.932174, 8.451769, 8.200587], [3.952869, 4.812955, 10.471302], [2.259985, 4.534509, 8.300804], [8.095547, 11.365561, 10.514579], [4.995204, 3.507492, 8.233075], [3.462235, 7.685251, 10.531663], [1.876104, 7.574432, 8.230558], [6.242551, 6.68497, 10.491397], [4.555828, 6.429587, 8.204568], [1.634569, 2.938774, 10.505245], [7.239391, 5.336282, 8.285252], [5.791053, 9.497026, 10.505624], [4.077286, 9.245997, 8.213538]]}, "relaxed_by_dft_angstrom": {"symbols": ["Ti", "Ti", "Ti", "Ti", "Ti", "Ti", "Ti", "Ti", "Ti", "Ti", "Ti", "Ti", "Ti", "Ti", "Ti", "Ti", "Ti", "Ti", "Ti", "Ti", "Ti", "Ti", "Ti", "Ti", "Ti", "Ti", "Ti", "Ti", "Ti", "Ti", "Ti", "Ti", "Ti", "Ti", "Ti", "Ti", "Ti", "Ti", "Ti", "Ti", "Ti", "Ti", "Ti", "Ti", "Ti", "Ti", "Ti", "Ti", "Ti", "Ti", "Ti", "Ti", "Ti", "Ti", "Ti", "Ti", "Ti", "Ti", "Ti", "Ti", "Ti", "Ti", "Ti", "Ti", "Ti", "Ti", "Ti", "Ti", "Ti", "Ti", "Ti", "Pd", "Ti", "Ti", "Ti", "Ti", "Ti", "Ti", "Ti", "Ti", "Ti", "Ti", "Ti", "Ti"], "cell": [[7.33775, 2.541871, 0.0], [1.46755, 7.625613, 0.0], [-0.807153, 4.109358, 27.962689]], "positions": [[0.001347, 4.573419, 22.210094], [5.827312, 6.275321, 24.51455], [1.445274, 7.162722, 22.215288], [-0.035256, 6.250103, 24.48317], [2.838917, 9.578684, 22.201739], [1.377195, 8.809136, 24.508527], [2.778883, 4.570911, 22.20927], [2.880414, 11.315073, 24.507266], [4.372695, 7.027476, 22.236919], [2.862212, 6.254753, 24.495959], [5.803155, 9.650746, 22.297354], [4.304674, 8.780451, 24.477922], [7.239484, 12.243382, 22.186833], [5.801394, 11.386864, 24.476317], [-0.05579, 4.569927, 26.841012], [8.075956, 9.762849, 1.176836], [1.401948, 7.114053, 26.850257], [0.723813, 2.158698, 1.178602], [2.858863, 9.647984, 26.853922], [2.208161, 4.690987, 1.199422], [4.340722, 12.191708, 26.850592], [3.684256, 7.257305, 1.187181], [4.342477, 7.110653, 26.841452], [3.682676, 2.148846, 1.175484], [5.800374, 9.656005, 26.824097], [5.164392, 4.704775, 1.181966], [7.272219, 12.192685, 26.85158], [6.616105, 7.232183, 1.191992], [2.177989, 8.094286, 3.498661], [8.03081, 9.781009, 5.755899], [2.22709, 2.917014, 3.523524], [0.792018, 2.095159, 5.870671], [3.699925, 5.546208, 3.508616], [2.260554, 4.627034, 5.698331], [5.207646, 8.082206, 3.570011], [3.614366, 7.246132, 5.734008], [5.125938, 3.039036, 3.503872], [5.204221, 9.764373, 5.800363], [6.643979, 5.569243, 3.559211], [5.186726, 4.777895, 5.825731], [8.050559, 8.076786, 3.587437], [6.59897, 7.186802, 5.982943], [1.203296, 5.871452, 19.794362], [6.8744, 8.19555, 17.507858], [3.985761, 4.875382, 19.777152], [2.269477, 4.598631, 17.47248], [0.846148, 8.8169, 19.761415], [6.455251, 11.157487, 17.50622], [3.437066, 7.77943, 19.790444], [1.80708, 7.480164, 17.474863], [6.165982, 6.599117, 19.782494], [4.54278, 6.439697, 17.482995], [3.063435, 10.739415, 19.753538], [-0.065953, 2.786071, 17.48961], [5.807177, 9.55817, 19.693964], [4.091833, 9.317986, 17.511588], [1.18282, 5.923445, 15.1459], [6.847154, 8.2334, 12.77518], [3.925216, 4.840204, 15.146224], [2.25727, 4.616785, 12.838299], [8.113885, 11.381933, 15.132317], [6.409809, 11.111528, 12.850062], [3.487062, 7.734302, 15.152468], [1.811594, 7.500851, 12.832988], [6.226696, 6.660464, 15.137042], [4.563122, 6.400664, 12.830825], [1.613012, 3.021625, 15.131248], [-0.082693, 2.806162, 12.829906], [5.807038, 9.547392, 15.170284], [4.134855, 9.296141, 12.853232], [1.184186, 5.89468, 10.515451], [6.939959, 8.481054, 8.165158], [3.972176, 4.85355, 10.473541], [2.278276, 4.549375, 8.287538], [8.096425, 11.38248, 10.509668], [5.00788, 3.551326, 8.185304], [3.46126, 7.703073, 10.538349], [1.852576, 7.623647, 8.186432], [6.193909, 6.756368, 10.465216], [4.546588, 6.467206, 8.169447], [1.639158, 3.00538, 10.540398], [7.252491, 5.403445, 8.290357], [5.79784, 9.573506, 10.518548], [4.024927, 9.288283, 8.239684]]}}, {"cell": "Σ7(0001) twist boundary with one Pd", "site": "in place of one Ti, 0.1 Å from site 2, with like sites only 2.93 Å apart, 12 neighbours at 2.53–3.10 Å and the next at 4.01", "energy_from_the_grain_eV": -0.235, "k_mesh": [5, 5, 1], "energy_eV": -214846.7544878188, "stress_GPa": [[0.655, 0.0639, -0.0522], [0.0639, 0.8701, 0.0694], [-0.0522, 0.0694, 0.2126]], "total_site_moment_bohr_magnetons": 0.0, "start_made_by": "relaxation in the learned potential PET-MAD", "start_angstrom": {"symbols": ["Ti", "Ti", "Ti", "Ti", "Ti", "Ti", "Ti", "Ti", "Ti", "Ti", "Ti", "Ti", "Ti", "Ti", "Ti", "Ti", "Ti", "Ti", "Ti", "Ti", "Ti", "Ti", "Ti", "Ti", "Ti", "Ti", "Ti", "Ti", "Ti", "Ti", "Ti", "Ti", "Ti", "Ti", "Ti", "Ti", "Ti", "Ti", "Ti", "Ti", "Ti", "Ti", "Ti", "Ti", "Ti", "Ti", "Ti", "Ti", "Ti", "Ti", "Ti", "Ti", "Ti", "Ti", "Ti", "Ti", "Ti", "Ti", "Ti", "Ti", "Ti", "Ti", "Ti", "Ti", "Ti", "Ti", "Ti", "Ti", "Ti", "Ti", "Ti", "Ti", "Ti", "Ti", "Ti", "Pd", "Ti", "Ti", "Ti", "Ti", "Ti", "Ti", "Ti", "Ti"], "cell": [[7.33775, 2.541871, 0.0], [1.46755, 7.625613, 0.0], [-0.807153, 4.109358, 27.962689]], "positions": [[-0.013957, 4.49661, 22.197019], [5.787646, 6.203393, 24.504001], [1.425739, 7.11372, 22.235512], [-0.062566, 6.163787, 24.473337], [2.811742, 9.525995, 22.186039], [1.343668, 8.735328, 24.518509], [2.776746, 4.49864, 22.228592], [2.843137, 11.234536, 24.512905], [4.350906, 6.949112, 22.187235], [2.835843, 6.180674, 24.499659], [5.775401, 9.568897, 22.296012], [4.267307, 8.694968, 24.472937], [7.199348, 12.172072, 22.218675], [5.766876, 11.29447, 24.484202], [-0.098211, 4.469127, 26.833237], [8.011603, 9.664834, 1.173749], [1.357246, 7.017665, 26.850025], [0.683368, 2.042022, 1.177236], [2.827074, 9.545677, 26.848482], [2.169619, 4.595054, 1.201633], [4.297825, 12.097903, 26.849945], [3.627469, 7.126125, 1.179105], [4.295201, 7.014695, 26.836915], [3.6311, 2.046086, 1.172213], [5.759755, 9.547154, 26.818743], [5.10782, 4.594662, 1.196764], [7.231746, 12.099548, 26.849463], [6.568461, 7.105232, 1.178655], [2.148622, 7.933169, 3.480874], [8.016992, 9.658917, 5.75421], [2.149153, 2.822829, 3.524873], [0.761495, 1.952165, 5.822517], [3.669206, 5.419151, 3.568536], [2.063102, 4.547485, 5.679292], [5.095612, 7.968046, 3.514898], [3.591735, 7.127184, 5.762596], [5.085844, 2.92435, 3.550092], [5.191279, 9.613539, 5.75241], [6.562612, 5.39603, 3.555563], [5.072259, 4.58991, 6.008628], [7.980083, 7.973428, 3.525537], [6.484528, 7.05933, 5.844012], [1.222615, 5.943347, 19.782365], [6.903858, 8.298382, 17.511452], [3.987307, 4.974335, 19.799705], [2.296869, 4.698263, 17.47495], [0.890489, 8.903057, 19.793438], [6.482537, 11.281114, 17.511731], [3.464375, 7.875608, 19.766153], [1.82611, 7.583683, 17.479891], [6.182141, 6.69095, 19.743238], [4.558326, 6.540003, 17.467354], [3.09092, 10.806797, 19.764321], [-0.033709, 2.880011, 17.486887], [5.837894, 9.659524, 19.688441], [4.126833, 9.42245, 17.503438], [1.240595, 6.035223, 15.136044], [6.899503, 8.384117, 12.848802], [3.957723, 4.958818, 15.139191], [2.294859, 4.729159, 12.816881], [8.146122, 11.494127, 15.147232], [6.472732, 11.262278, 12.803141], [3.528345, 7.869415, 15.14388], [1.868039, 7.647625, 12.839777], [6.256985, 6.778681, 15.145563], [4.582347, 6.530517, 12.833046], [1.65383, 3.148098, 15.133836], [-0.02161, 2.90954, 12.855853], [5.851543, 9.681061, 15.173755], [4.193293, 9.432883, 12.850943], [1.271716, 6.062746, 10.483278], [6.989895, 8.362213, 8.205291], [4.038407, 4.961263, 10.462595], [2.376821, 4.67542, 8.256356], [8.141683, 11.52914, 10.522716], [5.116542, 3.430734, 8.267923], [3.554626, 7.879396, 10.5068], [1.940123, 7.612543, 8.220516], [6.296337, 6.846667, 10.550864], [4.702288, 6.613693, 8.221499], [1.633168, 3.129493, 10.495444], [7.271759, 5.493276, 8.248783], [5.832922, 9.722943, 10.509945], [4.085277, 9.422517, 8.23679]]}, "relaxed_by_dft_angstrom": {"symbols": ["Ti", "Ti", "Ti", "Ti", "Ti", "Ti", "Ti", "Ti", "Ti", "Ti", "Ti", "Ti", "Ti", "Ti", "Ti", "Ti", "Ti", "Ti", "Ti", "Ti", "Ti", "Ti", "Ti", "Ti", "Ti", "Ti", "Ti", "Ti", "Ti", "Ti", "Ti", "Ti", "Ti", "Ti", "Ti", "Ti", "Ti", "Ti", "Ti", "Ti", "Ti", "Ti", "Ti", "Ti", "Ti", "Ti", "Ti", "Ti", "Ti", "Ti", "Ti", "Ti", "Ti", "Ti", "Ti", "Ti", "Ti", "Ti", "Ti", "Ti", "Ti", "Ti", "Ti", "Ti", "Ti", "Ti", "Ti", "Ti", "Ti", "Ti", "Ti", "Ti", "Ti", "Ti", "Ti", "Pd", "Ti", "Ti", "Ti", "Ti", "Ti", "Ti", "Ti", "Ti"], "cell": [[7.33775, 2.541871, 0.0], [1.46755, 7.625613, 0.0], [-0.807153, 4.109358, 27.962689]], "positions": [[-0.021936, 4.488106, 22.198383], [5.788203, 6.194942, 24.502063], [1.42078, 7.098699, 22.239832], [-0.06436, 6.158476, 24.473638], [2.807056, 9.517241, 22.186353], [1.344065, 8.727746, 24.516424], [2.770947, 4.490672, 22.221904], [2.843106, 11.228734, 24.511413], [4.343248, 6.94539, 22.201093], [2.839465, 6.173327, 24.495019], [5.769325, 9.560635, 22.29709], [4.268194, 8.692301, 24.476105], [7.192975, 12.159631, 22.215], [5.76533, 11.288482, 24.484663], [-0.093617, 4.470614, 26.837672], [8.026611, 9.686818, 1.173998], [1.363637, 7.021141, 26.855207], [0.689824, 2.056496, 1.174121], [2.829572, 9.552923, 26.851497], [2.177615, 4.61189, 1.197094], [4.299495, 12.098543, 26.85042], [3.635432, 7.143948, 1.194171], [4.298444, 7.018515, 26.843175], [3.648457, 2.054805, 1.171157], [5.761377, 9.550088, 26.824746], [5.108396, 4.607789, 1.189301], [7.231101, 12.103167, 26.850662], [6.570776, 7.119242, 1.184476], [2.173974, 7.96715, 3.506212], [7.990656, 9.708403, 5.770836], [2.166986, 2.887731, 3.510783], [0.796844, 2.031214, 5.806877], [3.667112, 5.476382, 3.573073], [2.088955, 4.634947, 5.700719], [5.110871, 7.98478, 3.538988], [3.602406, 7.215265, 5.845318], [5.105761, 2.958556, 3.547598], [5.166456, 9.70869, 5.751981], [6.588584, 5.443267, 3.546493], [5.103295, 4.676265, 5.922825], [7.985503, 8.000431, 3.524201], [6.51248, 7.106942, 5.861523], [1.227719, 5.955069, 19.784838], [6.908476, 8.303631, 17.511567], [3.995695, 4.977771, 19.79898], [2.303204, 4.699328, 17.476465], [0.889633, 8.909862, 19.782731], [6.487559, 11.273535, 17.508458], [3.473386, 7.884381, 19.774395], [1.835787, 7.586785, 17.482897], [6.192307, 6.699851, 19.745702], [4.567028, 6.537079, 17.469858], [3.093078, 10.816469, 19.769305], [-0.027792, 2.879368, 17.491582], [5.84126, 9.667474, 19.694585], [4.136752, 9.425116, 17.504264], [1.248075, 6.023691, 15.142198], [6.897562, 8.351462, 12.849056], [3.966733, 4.939124, 15.136032], [2.298695, 4.694046, 12.823947], [8.145257, 11.479391, 15.146287], [6.480511, 11.243001, 12.775255], [3.534746, 7.854839, 15.15096], [1.868372, 7.636849, 12.834754], [6.257841, 6.766649, 15.142537], [4.573473, 6.496979, 12.826805], [1.653831, 3.130677, 15.139606], [-0.02798, 2.880411, 12.849319], [5.859439, 9.675117, 15.169868], [4.200278, 9.413724, 12.846952], [1.274273, 6.025548, 10.530639], [6.957525, 8.377395, 8.216683], [4.009758, 4.897751, 10.460083], [2.257199, 4.641573, 8.27959], [8.131955, 11.464854, 10.501341], [5.054364, 3.451108, 8.132407], [3.55853, 7.835481, 10.524779], [1.950415, 7.545738, 8.223259], [6.297144, 6.793185, 10.548038], [4.683834, 6.509265, 8.230267], [1.610039, 3.065195, 10.518953], [7.236328, 5.458731, 8.214587], [5.831544, 9.673364, 10.52046], [4.055632, 9.383378, 8.20055]]}}, {"cell": "Σ7(0001) twist boundary with one Pd", "site": "in place of one Ti, 0.8 Å from site 1, with like sites only 2.60 Å apart, 12 neighbours at 2.51–3.34 Å and the next at 3.74", "energy_from_the_grain_eV": -0.133, "k_mesh": [5, 5, 1], "energy_eV": -214846.65305823798, "stress_GPa": [[0.6277, 0.1865, -0.1625], [0.1865, 0.7633, -0.8269], [-0.1625, -0.8269, 0.1659]], "total_site_moment_bohr_magnetons": 0.0, "start_made_by": "relaxation in the learned potential PET-MAD", "start_angstrom": {"symbols": ["Ti", "Ti", "Ti", "Ti", "Ti", "Ti", "Ti", "Ti", "Ti", "Ti", "Ti", "Ti", "Ti", "Ti", "Ti", "Ti", "Ti", "Ti", "Ti", "Ti", "Ti", "Ti", "Ti", "Ti", "Ti", "Ti", "Ti", "Ti", "Ti", "Ti", "Ti", "Ti", "Ti", "Ti", "Ti", "Ti", "Ti", "Ti", "Ti", "Ti", "Ti", "Ti", "Ti", "Ti", "Ti", "Ti", "Ti", "Ti", "Ti", "Ti", "Ti", "Ti", "Ti", "Ti", "Ti", "Ti", "Ti", "Ti", "Ti", "Ti", "Ti", "Ti", "Ti", "Ti", "Ti", "Ti", "Ti", "Ti", "Ti", "Ti", "Ti", "Ti", "Ti", "Pd", "Ti", "Ti", "Ti", "Ti", "Ti", "Ti", "Ti", "Ti", "Ti", "Ti"], "cell": [[7.33775, 2.541871, 0.0], [1.46755, 7.625613, 0.0], [-0.807153, 4.109358, 27.962689]], "positions": [[-0.008212, 4.378317, 22.184933], [5.782406, 6.078393, 24.496212], [1.443278, 7.021321, 22.235986], [-0.052132, 6.027933, 24.466328], [2.821738, 9.45582, 22.186713], [1.343201, 8.607251, 24.51548], [2.810939, 4.385473, 22.270063], [2.837559, 11.10729, 24.526897], [4.350804, 6.872717, 22.163192], [2.839732, 6.058377, 24.499684], [5.787018, 9.447243, 22.295601], [4.268369, 8.571368, 24.47829], [7.176853, 12.069561, 22.233419], [5.773122, 11.153653, 24.494556], [-0.104302, 4.309641, 26.83456], [8.018885, 9.45906, 1.178925], [1.349872, 6.856579, 26.848108], [0.680135, 1.844678, 1.177982], [2.821201, 9.376076, 26.852734], [2.149285, 4.383439, 1.230658], [4.290303, 11.933884, 26.855472], [3.619069, 6.914226, 1.17883], [4.294063, 6.848125, 26.837519], [3.603385, 1.848791, 1.168182], [5.755319, 9.385586, 26.821417], [5.092135, 4.395886, 1.178481], [7.233178, 11.942925, 26.852133], [6.567377, 6.933048, 1.174742], [2.131935, 7.753447, 3.488346], [8.061168, 9.402891, 5.783819], [2.150111, 2.633299, 3.566392], [0.665941, 1.813584, 5.832716], [3.582484, 5.169589, 3.584942], [2.078944, 4.208542, 6.009195], [5.062373, 7.716872, 3.497682], [3.541052, 6.861933, 5.706744], [5.0971, 2.6253, 3.506154], [5.174684, 9.308647, 5.758089], [6.538422, 5.195916, 3.510387], [5.076844, 4.2662, 5.721979], [8.015849, 7.731278, 3.579735], [6.450171, 6.863429, 5.809736], [1.204049, 6.006744, 19.750323], [6.893512, 8.411376, 17.504418], [3.958273, 5.044842, 19.81443], [2.28985, 4.792292, 17.479358], [0.902062, 8.973147, 19.794046], [6.487288, 11.390784, 17.516853], [3.481866, 7.939442, 19.757474], [1.82774, 7.68504, 17.480611], [6.172084, 6.782788, 19.711099], [4.552472, 6.635725, 17.457783], [3.075974, 10.855875, 19.797233], [-0.028745, 2.982182, 17.487373], [5.83079, 9.758498, 19.692259], [4.13111, 9.527211, 17.499705], [1.245076, 6.172052, 15.141868], [6.914174, 8.541117, 12.85501], [3.956772, 5.099196, 15.145475], [2.298943, 4.911058, 12.774122], [8.154481, 11.63189, 15.139091], [6.489816, 11.455021, 12.851566], [3.536564, 8.013739, 15.13866], [1.867211, 7.793062, 12.837494], [6.261942, 6.904759, 15.141775], [4.597048, 6.717655, 12.837009], [1.66012, 3.287084, 15.134217], [0.009909, 3.08164, 12.845298], [5.853833, 9.820215, 15.163465], [4.182218, 9.62644, 12.839236], [1.225262, 6.260295, 10.493353], [6.877846, 8.583561, 8.199909], [4.006259, 5.173014, 10.494164], [2.458649, 5.347393, 8.250603], [8.195525, 11.722007, 10.502546], [5.093749, 3.881842, 8.321983], [3.564632, 8.127554, 10.497467], [1.917748, 7.984107, 8.221285], [6.267167, 6.991298, 10.542146], [4.701824, 6.948128, 8.199898], [1.712533, 3.411489, 10.477259], [7.383778, 5.766827, 8.257185], [5.886564, 9.883005, 10.50905], [4.193277, 9.805631, 8.207887]]}, "relaxed_by_dft_angstrom": {"symbols": ["Ti", "Ti", "Ti", "Ti", "Ti", "Ti", "Ti", "Ti", "Ti", "Ti", "Ti", "Ti", "Ti", "Ti", "Ti", "Ti", "Ti", "Ti", "Ti", "Ti", "Ti", "Ti", "Ti", "Ti", "Ti", "Ti", "Ti", "Ti", "Ti", "Ti", "Ti", "Ti", "Ti", "Ti", "Ti", "Ti", "Ti", "Ti", "Ti", "Ti", "Ti", "Ti", "Ti", "Ti", "Ti", "Ti", "Ti", "Ti", "Ti", "Ti", "Ti", "Ti", "Ti", "Ti", "Ti", "Ti", "Ti", "Ti", "Ti", "Ti", "Ti", "Ti", "Ti", "Ti", "Ti", "Ti", "Ti", "Ti", "Ti", "Ti", "Ti", "Ti", "Ti", "Pd", "Ti", "Ti", "Ti", "Ti", "Ti", "Ti", "Ti", "Ti", "Ti", "Ti"], "cell": [[7.33775, 2.541871, 0.0], [1.46755, 7.625613, 0.0], [-0.807153, 4.109358, 27.962689]], "positions": [[-0.036404, 4.345393, 22.200637], [5.765813, 6.050534, 24.492529], [1.415759, 6.963518, 22.26174], [-0.073369, 6.008102, 24.470602], [2.801958, 9.419678, 22.180272], [1.344101, 8.586201, 24.513845], [2.805519, 4.356185, 22.26193], [2.826379, 11.088796, 24.522259], [4.336433, 6.84657, 22.168147], [2.846877, 6.043395, 24.499519], [5.765542, 9.419304, 22.291561], [4.270888, 8.555348, 24.479586], [7.165448, 12.016435, 22.236194], [5.765706, 11.121368, 24.50004], [-0.106024, 4.295544, 26.838871], [8.025213, 9.457337, 1.179153], [1.348499, 6.844604, 26.849064], [0.687479, 1.851768, 1.187478], [2.825486, 9.370025, 26.854958], [2.157301, 4.38326, 1.212972], [4.288204, 11.924584, 26.847839], [3.617222, 6.91185, 1.179175], [4.289344, 6.84368, 26.845122], [3.605137, 1.843415, 1.177154], [5.750606, 9.37343, 26.84083], [5.088216, 4.390262, 1.189996], [7.229034, 11.931255, 26.853819], [6.568079, 6.933116, 1.182238], [2.130696, 7.757043, 3.485268], [8.034183, 9.36819, 5.787683], [2.158485, 2.657891, 3.554431], [0.69713, 1.778593, 5.848363], [3.560657, 5.162108, 3.602951], [2.070725, 4.215042, 6.010645], [5.067375, 7.726006, 3.502917], [3.534713, 6.865586, 5.752489], [5.099683, 2.592773, 3.508733], [5.151196, 9.341663, 5.798151], [6.555378, 5.192218, 3.522372], [5.093202, 4.266854, 5.72206], [8.045379, 7.707568, 3.572822], [6.460823, 6.846611, 5.800287], [1.228627, 6.070572, 19.751162], [6.90127, 8.43508, 17.509262], [3.981571, 5.071051, 19.822904], [2.301315, 4.815172, 17.48807], [0.903765, 9.012722, 19.779256], [6.492476, 11.398241, 17.511026], [3.504736, 7.978609, 19.743012], [1.84688, 7.712165, 17.480667], [6.203186, 6.822996, 19.717614], [4.568285, 6.649553, 17.454323], [3.092746, 10.888994, 19.79497], [-0.012481, 2.998208, 17.490243], [5.840953, 9.793399, 19.69598], [4.148169, 9.553571, 17.492831], [1.251778, 6.180745, 15.150001], [6.913482, 8.532796, 12.850675], [3.958303, 5.105045, 15.148146], [2.287599, 4.909133, 12.767331], [8.157226, 11.636151, 15.144473], [6.501207, 11.447337, 12.844603], [3.541766, 8.026438, 15.125767], [1.871007, 7.795128, 12.831061], [6.266608, 6.910628, 15.141717], [4.595512, 6.72253, 12.832775], [1.666261, 3.299056, 15.133675], [0.013116, 3.078131, 12.840958], [5.857133, 9.828577, 15.15112], [4.182786, 9.645638, 12.824809], [1.238159, 6.271523, 10.514811], [6.874316, 8.600276, 8.188549], [3.98312, 5.164434, 10.527976], [2.467424, 5.359468, 8.212385], [8.213643, 11.732456, 10.497294], [5.079928, 3.85853, 8.289481], [3.555361, 8.121286, 10.488981], [1.92535, 8.00541, 8.177004], [6.267212, 6.976266, 10.555381], [4.685288, 6.948704, 8.197534], [1.680693, 3.450362, 10.46259], [7.349822, 5.791346, 8.208189], [5.885494, 9.875841, 10.510973], [4.157738, 9.817941, 8.218721]]}}], "run_times": ["r²SCAN lattice constants in the DFT code (2 atoms): 86 s on 16 vCPUs (Intel Xeon).", "r²SCAN equation of state in the DFT code (2 atoms): 23 s on 16 vCPUs (Intel Xeon).", "vibrations with the learned potential PET-MAD (96 atoms): 45 s on 16 vCPUs (AMD EPYC).", "search for sites, and vibrations, with the learned potential PET-MAD, 4 runs (84 to 112 atoms): 104 to 324 s each on 16 vCPUs (AMD EPYC, Intel Xeon).", "r²SCAN relaxation, 15 runs (84 to 113 atoms): 31 to 1,186 s each on 16 vCPUs (AMD EPYC, Intel Xeon).", "search for the boundary's structure with the learned potential PET-MAD, 3 runs (84 to 112 atoms): 113 to 236 s each on 16 vCPUs (AMD EPYC, Intel Xeon)."]}